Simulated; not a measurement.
{"series": "The resistance that W adds to conductors' grain boundaries", "what_changes": "the conductor and its boundary, and with them the coverage, which is the calculated one nearest 3 guests per nm²", "about": "These values are gathered from the members' own records, and the series may have further members that aren't given here. A pair of members is compared in the methods that have both. The methods disagree on it if two put it in opposite orders, each by more than any stated margin, and it's otherwise too close to tell if one is within that margin. Signs are counted likewise. A percentage is null where the mean size is within the margin. Agreement between methods doesn't show that they're right.", "quantities": [{"quantity": "the added specific resistance, in fΩ m²", "methods_and_checks": [{"for": ["W at the Σ11 (113)[1-10] symmetric tilt boundary of Cu (fcc), 3.14 per nm²", "W at the Σ11 (332)[1-10] symmetric tilt boundary of Cu (fcc), 3.34 per nm²", "W at the Σ13 (431)[-111] symmetric tilt boundary of Cu (fcc), 3.07 per nm²", "W at the Σ17 (410)[001] symmetric tilt boundary of Cu (fcc), 3.79 per nm²", "W at the Σ19 (331)[1-10] symmetric tilt boundary of Cu (fcc), 3.59 per nm²", "W at the Σ27 (115)[1-10] symmetric tilt boundary of Cu (fcc), 3.01 per nm²", "W at the Σ3 (111)[1-10] symmetric tilt boundary of Cu (fcc), 3.01 per nm²", "W at the Σ3 (112)[1-10] symmetric tilt boundary of Cu (fcc), 3.19 per nm²", "W at the Σ5 (210)[001] symmetric tilt boundary of Cu (fcc), 3.5 per nm²", "W at the Σ5 (310)[001] symmetric tilt boundary of Cu (fcc), 2.47 per nm²", "W at the Σ7 (321)[-111] symmetric tilt boundary of Cu (fcc), 4.18 per nm²", "W at the Σ9 (221)[1-10] symmetric tilt boundary of Cu (fcc), 2.61 per nm²", "W at the (10-11)[1-210] symmetric tilt boundary of Ru (hcp), 2.53 per nm²", "W at the (10-12)[1-210] symmetric tilt boundary of Ru (hcp), 2.92 per nm²", "W at the (10-13)[1-210] symmetric tilt boundary of Ru (hcp), 2.25 per nm²", "W at the (11-21)[1-100] symmetric tilt boundary of Ru (hcp), 2.39 per nm²", "W at the (11-22)[1-100] symmetric tilt boundary of Ru (hcp), 4.23 per nm²", "W at the (11-23)[1-100] symmetric tilt boundary of Ru (hcp), 3.63 per nm²", "W at the (11-24)[1-100] symmetric tilt boundary of Ru (hcp), 3.1 per nm²", "W at the (20-21)[1-210] symmetric tilt boundary of Ru (hcp), 4.18 per nm²", "W at the (21-31) twin boundary of Ru (hcp), 3.21 per nm²", "W at the Σ11 (113)[1-10] symmetric tilt boundary of Mo (bcc), 3.04 per nm²", "W at the Σ11 (113)[1-10] symmetric tilt boundary of Rh (fcc), 2.78 per nm²", "W at the Σ11 (332)[1-10] symmetric tilt boundary of Mo (bcc), 4.3 per nm²", "W at the Σ13 (431)[-111] symmetric tilt boundary of Mo (bcc), 3.95 per nm²", "W at the Σ13 (510)[001] symmetric tilt boundary of Mo (bcc), 3.95 per nm²", "W at the Σ17 (530)[001] symmetric tilt boundary of Mo (bcc), 3.46 per nm²", "W at the Σ19 (116)[1-10] symmetric tilt boundary of Mo (bcc), 3.27 per nm²", "W at the Σ3 (110) twist boundary of Mo (bcc), 2.37 per nm²", "W at the Σ3 (111)[1-10] symmetric tilt boundary of Mo (bcc), 2.91 per nm²", "W at the Σ3 (111)[1-10] symmetric tilt boundary of Rh (fcc), 3.2 per nm²", "W at the Σ3 (112)[1-10] symmetric tilt boundary of Mo (bcc), 2.74 per nm²", "W at the Σ3 (112)[1-10] symmetric tilt boundary of Rh (fcc), 2.83 per nm²", "W at the Σ5 (001) twist boundary of Mo (bcc), 2.01 per nm²", "W at the Σ5 (001) twist boundary of Rh (fcc), 2.77 per nm²", "W at the Σ5 (210)[001] symmetric tilt boundary of Mo (bcc), 1.13 per nm²", "W at the Σ5 (210)[001] symmetric tilt boundary of Rh (fcc), 3.1 per nm²", "W at the Σ5 (310)[001] symmetric tilt boundary of Mo (bcc), 3.19 per nm²", "W at the Σ5 (310)[001] symmetric tilt boundary of Rh (fcc), 4.38 per nm²", "W at the Σ7 (0001) twist boundary of Ru (hcp), 2.26 per nm²", "W at the Σ7 (21-30)[0001] symmetric tilt boundary of Ru (hcp), 3.28 per nm²", "W at the Σ7 (321)[-111] symmetric tilt boundary of Mo (bcc), 2.69 per nm²", "W at the Σ7 (321)[-111] symmetric tilt boundary of Rh (fcc), 3.7 per nm²", "W at the Σ9 (114)[1-10] symmetric tilt boundary of Mo (bcc), 2.37 per nm²", "W at the Σ9 (114)[1-10] symmetric tilt boundary of Rh (fcc), 3.26 per nm²", "W at the Σ9 (221)[1-10] symmetric tilt boundary of Mo (bcc), 3.36 per nm²", "W at the Σ9 (221)[1-10] symmetric tilt boundary of Rh (fcc), 2.31 per nm²", "W in place of Al at the (101)[010] symmetric tilt boundary of CuAl2 (θ phase), 4.34 per nm²", "W in place of Al at the (112)[1-10] symmetric tilt boundary of CuAl2 (θ phase), 1.21 per nm²", "W in place of Al at the (211) twin boundary of CuAl2 (θ phase), 2.71 per nm²", "W in place of Al at the Σ11 (113)[1-10] symmetric tilt boundary of Al3Sc (L12), 1.81 per nm²", "W in place of Al at the Σ3 (111)[1-10] symmetric tilt boundary of NiAl (CsCl type), 3.52 per nm²", "W in place of Al at the Σ3 (111)[1-10] symmetric tilt boundary of RuAl (CsCl type), 3.24 per nm²", "W in place of Al at the Σ3 (112)[1-10] symmetric tilt boundary of Al3Sc (L12), 1.22 per nm²", "W in place of Al at the Σ3 (112)[1-10] symmetric tilt boundary of NiAl (CsCl type), 2.49 per nm²", "W in place of Al at the Σ3 (112)[1-10] symmetric tilt boundary of RuAl (CsCl type), 2.29 per nm²", "W in place of Al at the Σ5 (210)[001] symmetric tilt boundary of Al3Sc (L12), 2.68 per nm²", "W in place of Al at the Σ5 (210)[001] symmetric tilt boundary of NiAl (CsCl type), 2.73 per nm²", "W in place of Al at the Σ5 (210)[001] symmetric tilt boundary of RuAl (CsCl type), 2.51 per nm²", "W in place of Al at the Σ5 (310)[001] symmetric tilt boundary of Al3Sc (L12), 1.89 per nm²", "W in place of Al at the Σ5 (310)[001] symmetric tilt boundary of CuAl2 (θ phase), 2.2 per nm²", "W in place of Al at the Σ5 (310)[001] symmetric tilt boundary of NiAl (CsCl type), 3.86 per nm²", "W in place of Al at the Σ5 (310)[001] symmetric tilt boundary of RuAl (CsCl type), 3.55 per nm²", "W in place of Al at the Σ7 (321)[-111] symmetric tilt boundary of NiAl (CsCl type), 3.26 per nm²", "W in place of Al at the Σ7 (321)[-111] symmetric tilt boundary of RuAl (CsCl type), 3.0 per nm²", "W in place of Al at the Σ9 (221)[1-10] symmetric tilt boundary of NiAl (CsCl type), 4.06 per nm²", "W in place of Al at the Σ9 (221)[1-10] symmetric tilt boundary of RuAl (CsCl type), 3.75 per nm²", "W in place of Co at the Σ11 (113)[1-10] symmetric tilt boundary of CoSi2 (fluorite), 2.13 per nm²", "W in place of Co at the Σ3 (112)[1-10] symmetric tilt boundary of CoSi2 (fluorite), 2.89 per nm²", "W in place of Co at the Σ5 (310)[001] symmetric tilt boundary of CoSi2 (fluorite), 1.12 per nm²", "W in place of Cu at the (101)[010] symmetric tilt boundary of CuAl2 (θ phase), 4.34 per nm²", "W in place of Cu at the (112)[1-10] symmetric tilt boundary of CuAl2 (θ phase), 1.21 per nm²", "W in place of Cu at the (211) twin boundary of CuAl2 (θ phase), 2.71 per nm²", "W in place of Cu at the Σ5 (310)[001] symmetric tilt boundary of CuAl2 (θ phase), 2.2 per nm²", "W in place of Mo at the (112)[1-10] symmetric tilt boundary of MoSi2 (C11b), 2.44 per nm²", "W in place of Ni at the (011) twin boundary of NiSi (MnP type), 3.01 per nm²", "W in place of Ni at the (101) twin boundary of NiSi (MnP type), 1.98 per nm²", "W in place of Ni at the (110) twin boundary of NiSi (MnP type), 2.94 per nm²", "W in place of Ni at the Σ3 (111)[1-10] symmetric tilt boundary of NiAl (CsCl type), 3.52 per nm²", "W in place of Ni at the Σ3 (112)[1-10] symmetric tilt boundary of NiAl (CsCl type), 2.49 per nm²", "W in place of Ni at the Σ5 (210)[001] symmetric tilt boundary of NiAl (CsCl type), 2.73 per nm²", "W in place of Ni at the Σ5 (310)[001] symmetric tilt boundary of NiAl (CsCl type), 3.86 per nm²", "W in place of Ni at the Σ9 (221)[1-10] symmetric tilt boundary of NiAl (CsCl type), 4.06 per nm²", "W in place of Ru at the Σ3 (111)[1-10] symmetric tilt boundary of RuAl (CsCl type), 3.24 per nm²", "W in place of Ru at the Σ3 (112)[1-10] symmetric tilt boundary of RuAl (CsCl type), 2.29 per nm²", "W in place of Ru at the Σ5 (210)[001] symmetric tilt boundary of RuAl (CsCl type), 2.51 per nm²", "W in place of Ru at the Σ5 (310)[001] symmetric tilt boundary of RuAl (CsCl type), 3.55 per nm²", "W in place of Ru at the Σ7 (321)[-111] symmetric tilt boundary of RuAl (CsCl type), 3.0 per nm²", "W in place of Ru at the Σ9 (221)[1-10] symmetric tilt boundary of RuAl (CsCl type), 3.75 per nm²", "W in place of Sc at the Σ11 (113)[1-10] symmetric tilt boundary of Al3Sc (L12), 1.81 per nm²", "W in place of Sc at the Σ3 (112)[1-10] symmetric tilt boundary of Al3Sc (L12), 1.22 per nm²", "W in place of Sc at the Σ5 (210)[001] symmetric tilt boundary of Al3Sc (L12), 2.68 per nm²", "W in place of Sc at the Σ5 (310)[001] symmetric tilt boundary of Al3Sc (L12), 1.89 per nm²", "W in place of Si at the (011) twin boundary of NiSi (MnP type), 3.01 per nm²", "W in place of Si at the (011) twin boundary of TiSi2 (C54), 3.53 per nm²", "W in place of Si at the (101) twin boundary of NiSi (MnP type), 1.98 per nm²", "W in place of Si at the (110) twin boundary of NiSi (MnP type), 2.94 per nm²", "W in place of Si at the (112)[1-10] symmetric tilt boundary of MoSi2 (C11b), 1.22 per nm²", "W in place of Si at the (113) twin boundary of TiSi2 (C54), 2.79 per nm²", "W in place of Si at the (131) twin boundary of TiSi2 (C54), 2.74 per nm²", "W in place of Si at the Σ11 (113)[1-10] symmetric tilt boundary of CoSi2 (fluorite), 2.13 per nm²", "W in place of Si at the Σ5 (310)[001] symmetric tilt boundary of CoSi2 (fluorite), 1.12 per nm²", "W in place of Si at the Σ9 (221)[1-10] symmetric tilt boundary of CoSi2 (fluorite), 2.36 per nm²", "W in place of Ti at the (011) twin boundary of TiSi2 (C54), 3.53 per nm²", "W in place of Ti at the (113) twin boundary of TiSi2 (C54), 2.79 per nm²", "W in place of Ti at the (131) twin boundary of TiSi2 (C54), 2.74 per nm²"], "about": "Landauer transmission from plane-wave DFT, in r²SCAN, PBEsol and LAK (the meta-GGA of Lebeda, Aschebrock and Kümmel), across one flat, ordered boundary that r²SCAN relaxed from potentials' proposals. The resistance leaves out the perfect crystals' ballistic one. We found no usable measurement of what a known amount of an impurity adds to a boundary's resistance. On elemental metals' clean boundaries this method missed its lab check, as in earlier studies, since real polycrystals resisted up to several times as much. The guests are an ordered array, relaxed from the lowest site that a dilute search found."}, {"for": ["W at the Σ11 (113)[1-10] symmetric tilt boundary of Ir (fcc), 2.72 per nm²", "W at the Σ3 (111)[1-10] symmetric tilt boundary of Ir (fcc), 3.12 per nm²", "W at the Σ3 (112)[1-10] symmetric tilt boundary of Ir (fcc), 2.76 per nm²", "W at the Σ5 (001) twist boundary of Ir (fcc), 2.71 per nm²", "W at the Σ5 (210)[001] symmetric tilt boundary of Ir (fcc), 3.03 per nm²", "W at the Σ5 (310)[001] symmetric tilt boundary of Ir (fcc), 4.28 per nm²", "W at the Σ7 (321)[-111] symmetric tilt boundary of Ir (fcc), 3.62 per nm²", "W at the Σ9 (114)[1-10] symmetric tilt boundary of Ir (fcc), 3.19 per nm²", "W at the Σ9 (221)[1-10] symmetric tilt boundary of Ir (fcc), 2.25 per nm²"], "about": "Landauer transmission from plane-wave DFT, in r²SCAN, PBEsol, LAK (the meta-GGA of Lebeda, Aschebrock and Kümmel) and PBEsol+SOC (with spin–orbit coupling), across one flat, ordered boundary that r²SCAN relaxed from potentials' proposals. The resistance leaves out the perfect crystals' ballistic one. We found no usable measurement of what a known amount of an impurity adds to a boundary's resistance. On elemental metals' clean boundaries this method missed its lab check, as in earlier studies, since real polycrystals resisted up to several times as much. The guests are an ordered array, relaxed from the lowest site that a dilute search found."}], "members": [{"member": "W at the Σ11 (113)[1-10] symmetric tilt boundary of Cu (fcc), 3.14 per nm²", "note": "The clean boundary has 0.065 fΩ m² in r²SCAN. In r²SCAN and PBEsol and LAK this cell or the clean one lacks the second, refined self-consistent run, so their difference is less sure.", "r²SCAN": 1.0, "PBEsol": 0.992, "LAK": 1.02}, {"member": "W at the Σ11 (332)[1-10] symmetric tilt boundary of Cu (fcc), 3.34 per nm²", "note": "The clean boundary has 0.183 fΩ m² in r²SCAN. In r²SCAN and PBEsol and LAK this cell or the clean one lacks the second, refined self-consistent run, so their difference is less sure.", "r²SCAN": 0.393, "PBEsol": 0.395, "LAK": 0.392}, {"member": "W at the Σ13 (431)[-111] symmetric tilt boundary of Cu (fcc), 3.07 per nm²", "note": "The clean boundary has 0.141 fΩ m² in r²SCAN. In r²SCAN and PBEsol and LAK this cell or the clean one lacks the second, refined self-consistent run, so their difference is less sure.", "r²SCAN": 0.836, "PBEsol": 0.83, "LAK": 0.828}, {"member": "W at the Σ17 (410)[001] symmetric tilt boundary of Cu (fcc), 3.79 per nm²", "note": "The clean boundary has 0.129 fΩ m² in r²SCAN. In r²SCAN and PBEsol and LAK this cell or the clean one lacks the second, refined self-consistent run, so their difference is less sure.", "r²SCAN": 0.644, "PBEsol": 0.643, "LAK": 0.65}, {"member": "W at the Σ19 (331)[1-10] symmetric tilt boundary of Cu (fcc), 3.59 per nm²", "note": "The clean boundary has 0.255 fΩ m² in r²SCAN. In r²SCAN and PBEsol and LAK this cell or the clean one lacks the second, refined self-consistent run, so their difference is less sure.", "r²SCAN": 0.465, "PBEsol": 0.465, "LAK": 0.465}, {"member": "W at the Σ27 (115)[1-10] symmetric tilt boundary of Cu (fcc), 3.01 per nm²", "note": "The clean boundary has 0.121 fΩ m² in r²SCAN. The bicrystal in which it was searched was distorted even in its grains' middles, so thicker grains may have another form. In r²SCAN and PBEsol and LAK this cell or the clean one lacks the second, refined self-consistent run, so their difference is less sure.", "r²SCAN": 0.41, "PBEsol": 0.413, "LAK": 0.408}, {"member": "W at the Σ3 (111)[1-10] symmetric tilt boundary of Cu (fcc), 3.01 per nm²", "note": "The clean boundary has 0.0251 fΩ m² in r²SCAN. In r²SCAN the guest hardly binds to this boundary, if at all, so it wouldn't gather there. Its site lies 2.1 Å from the plane. In r²SCAN and PBEsol and LAK this cell or the clean one lacks the second, refined self-consistent run, so their difference is less sure.", "r²SCAN": 0.951, "PBEsol": 0.953, "LAK": 0.969}, {"member": "W at the Σ3 (112)[1-10] symmetric tilt boundary of Cu (fcc), 3.19 per nm²", "note": "The clean boundary has 0.105 fΩ m² in r²SCAN. In r²SCAN and PBEsol and LAK this cell or the clean one lacks the second, refined self-consistent run, so their difference is less sure.", "r²SCAN": 1.02, "PBEsol": 1.02, "LAK": 1.02}, {"member": "W at the Σ5 (210)[001] symmetric tilt boundary of Cu (fcc), 3.5 per nm²", "note": "The clean boundary has 0.141 fΩ m² in r²SCAN. In r²SCAN and PBEsol and LAK this cell or the clean one lacks the second, refined self-consistent run, so their difference is less sure.", "r²SCAN": 0.631, "PBEsol": 0.625, "LAK": 0.632}, {"member": "W at the Σ5 (310)[001] symmetric tilt boundary of Cu (fcc), 2.47 per nm²", "note": "The clean boundary has 0.153 fΩ m² in r²SCAN. In r²SCAN and PBEsol and LAK this cell or the clean one lacks the second, refined self-consistent run, so their difference is less sure.", "r²SCAN": 0.489, "PBEsol": 0.484, "LAK": 0.49}, {"member": "W at the Σ7 (321)[-111] symmetric tilt boundary of Cu (fcc), 4.18 per nm²", "note": "The clean boundary has 0.157 fΩ m² in r²SCAN. In r²SCAN and PBEsol and LAK this cell or the clean one lacks the second, refined self-consistent run, so their difference is less sure.", "r²SCAN": 0.777, "PBEsol": 0.764, "LAK": 0.776}, {"member": "W at the Σ9 (221)[1-10] symmetric tilt boundary of Cu (fcc), 2.61 per nm²", "note": "The clean boundary has 0.25 fΩ m² in r²SCAN. In r²SCAN and PBEsol and LAK this cell or the clean one lacks the second, refined self-consistent run, so their difference is less sure.", "r²SCAN": 1.04, "PBEsol": 1.03, "LAK": 1.06}, {"member": "W at the (10-11)[1-210] symmetric tilt boundary of Ru (hcp), 2.53 per nm²", "note": "The clean boundary has 0.284 fΩ m² in r²SCAN. In r²SCAN and PBEsol and LAK this cell or the clean one lacks the second, refined self-consistent run, so their difference is less sure.", "r²SCAN": 0.076, "PBEsol": 0.072, "LAK": 0.083}, {"member": "W at the (10-12)[1-210] symmetric tilt boundary of Ru (hcp), 2.92 per nm²", "note": "The clean boundary has 0.544 fΩ m² in r²SCAN. In r²SCAN and PBEsol and LAK this cell or the clean one lacks the second, refined self-consistent run, so their difference is less sure. In the transmission's longer slab r²SCAN leaves a force of 0.13 eV/Å on a relaxed atom.", "r²SCAN": -0.002, "PBEsol": -0.004, "LAK": 0.0}, {"member": "W at the (10-13)[1-210] symmetric tilt boundary of Ru (hcp), 2.25 per nm²", "note": "The clean boundary has 0.319 fΩ m² in r²SCAN. In r²SCAN and PBEsol and LAK this cell or the clean one lacks the second, refined self-consistent run, so their difference is less sure. In the transmission's longer slab r²SCAN leaves a force of 0.14 eV/Å on a relaxed atom.", "r²SCAN": 0.061, "PBEsol": 0.058, "LAK": 0.066}, {"member": "W at the (11-21)[1-100] symmetric tilt boundary of Ru (hcp), 2.39 per nm²", "note": "The clean boundary has 0.396 fΩ m² in r²SCAN. In r²SCAN and PBEsol and LAK this cell or the clean one lacks the second, refined self-consistent run, so their difference is less sure.", "r²SCAN": 0.057, "PBEsol": 0.053, "LAK": 0.064}, {"member": "W at the (11-22)[1-100] symmetric tilt boundary of Ru (hcp), 4.23 per nm²", "note": "The clean boundary has 0.392 fΩ m² in r²SCAN. In r²SCAN and PBEsol and LAK this cell or the clean one lacks the second, refined self-consistent run, so their difference is less sure.", "r²SCAN": 0.136, "PBEsol": 0.13, "LAK": 0.148}, {"member": "W at the (11-23)[1-100] symmetric tilt boundary of Ru (hcp), 3.63 per nm²", "note": "The clean boundary has 0.649 fΩ m² in r²SCAN. In r²SCAN and PBEsol and LAK this cell or the clean one lacks the second, refined self-consistent run, so their difference is less sure. In the transmission's longer slab r²SCAN leaves a force of 0.13 eV/Å on a relaxed atom.", "r²SCAN": 0.024, "PBEsol": 0.023, "LAK": 0.026}, {"member": "W at the (11-24)[1-100] symmetric tilt boundary of Ru (hcp), 3.1 per nm²", "note": "The clean boundary has 0.743 fΩ m² in r²SCAN. In r²SCAN and PBEsol and LAK this cell or the clean one lacks the second, refined self-consistent run, so their difference is less sure. In the transmission's longer slab r²SCAN leaves a force of 0.18 eV/Å on a relaxed atom.", "r²SCAN": 0.008, "PBEsol": 0.004, "LAK": 0.017}, {"member": "W at the (20-21)[1-210] symmetric tilt boundary of Ru (hcp), 4.18 per nm²", "note": "The clean boundary has 0.466 fΩ m² in r²SCAN. In r²SCAN and PBEsol and LAK this cell or the clean one lacks the second, refined self-consistent run, so their difference is less sure. In the transmission's longer slab r²SCAN leaves a force of 0.17 eV/Å on a relaxed atom.", "r²SCAN": 0.091, "PBEsol": 0.091, "LAK": 0.089}, {"member": "W at the (21-31) twin boundary of Ru (hcp), 3.21 per nm²", "note": "The clean boundary has 0.767 fΩ m² in r²SCAN. In r²SCAN and PBEsol and LAK this cell or the clean one lacks the second, refined self-consistent run, so their difference is less sure.", "r²SCAN": 0.079, "PBEsol": 0.072, "LAK": 0.087}, {"member": "W at the Σ11 (113)[1-10] symmetric tilt boundary of Ir (fcc), 2.72 per nm²", "note": "The clean boundary has 0.284 fΩ m² in r²SCAN. In r²SCAN and PBEsol and LAK and PBEsol+SOC this cell or the clean one lacks the second, refined self-consistent run, so their difference is less sure.", "r²SCAN": 0.131, "PBEsol": 0.123, "LAK": 0.141, "PBEsol+SOC": 0.131}, {"member": "W at the Σ11 (113)[1-10] symmetric tilt boundary of Mo (bcc), 3.04 per nm²", "note": "The clean boundary has 0.858 fΩ m² in r²SCAN. In r²SCAN the guest hardly binds to this boundary, if at all, so it wouldn't gather there. Its site lies 3.8 Å from the plane, inside a grain. In r²SCAN and PBEsol and LAK this cell or the clean one lacks the second, refined self-consistent run, so their difference is less sure. In the transmission's longer slab r²SCAN leaves a force of 0.15 eV/Å on a relaxed atom.", "r²SCAN": 0.016, "PBEsol": 0.014, "LAK": 0.02}, {"member": "W at the Σ11 (113)[1-10] symmetric tilt boundary of Rh (fcc), 2.78 per nm²", "note": "The clean boundary has 0.194 fΩ m² in r²SCAN. In r²SCAN the guest hardly binds to this boundary, if at all, so it wouldn't gather there. Its site lies 2.3 Å from the plane. In r²SCAN and PBEsol and LAK this cell or the clean one lacks the second, refined self-consistent run, so their difference is less sure.", "r²SCAN": 0.118, "PBEsol": 0.116, "LAK": 0.121}, {"member": "W at the Σ11 (332)[1-10] symmetric tilt boundary of Mo (bcc), 4.3 per nm²", "note": "The clean boundary has 0.914 fΩ m² in r²SCAN. In r²SCAN the guest hardly binds to this boundary, if at all, so it wouldn't gather there. Its site lies 3.8 Å from the plane, inside a grain. In r²SCAN and PBEsol and LAK this cell or the clean one lacks the second, refined self-consistent run, so their difference is less sure. In the transmission's longer slab r²SCAN leaves a force of 0.13 eV/Å on a relaxed atom.", "r²SCAN": 0.017, "PBEsol": 0.016, "LAK": 0.022}, {"member": "W at the Σ13 (431)[-111] symmetric tilt boundary of Mo (bcc), 3.95 per nm²", "note": "The clean boundary has 0.811 fΩ m² in r²SCAN. In r²SCAN the guest hardly binds to this boundary, if at all, so it wouldn't gather there. Its site lies 3.5 Å from the plane, inside a grain. In r²SCAN and PBEsol and LAK this cell or the clean one lacks the second, refined self-consistent run, so their difference is less sure. In the transmission's longer slab r²SCAN leaves a force of 0.11 eV/Å on a relaxed atom.", "r²SCAN": 0.011, "PBEsol": 0.009, "LAK": 0.015}, {"member": "W at the Σ13 (510)[001] symmetric tilt boundary of Mo (bcc), 3.95 per nm²", "note": "The clean boundary has 0.588 fΩ m² in r²SCAN. In r²SCAN the guest hardly binds to this boundary, if at all, so it wouldn't gather there. Its site lies 1.6 Å from the plane. In r²SCAN and PBEsol and LAK this cell or the clean one lacks the second, refined self-consistent run, so their difference is less sure.", "r²SCAN": 0.024, "PBEsol": 0.023, "LAK": 0.027}, {"member": "W at the Σ17 (530)[001] symmetric tilt boundary of Mo (bcc), 3.46 per nm²", "note": "The clean boundary has 0.861 fΩ m² in r²SCAN. In r²SCAN the guest hardly binds to this boundary, if at all, so it wouldn't gather there. Its site lies 3.0 Å from the plane, inside a grain. In r²SCAN and PBEsol and LAK this cell or the clean one lacks the second, refined self-consistent run, so their difference is less sure.", "r²SCAN": -0.001, "PBEsol": 0.0, "LAK": -0.002}, {"member": "W at the Σ19 (116)[1-10] symmetric tilt boundary of Mo (bcc), 3.27 per nm²", "note": "The clean boundary has 0.851 fΩ m² in r²SCAN. In r²SCAN the guest hardly binds to this boundary, if at all, so it wouldn't gather there. Its site lies 3.8 Å from the plane, inside a grain. In r²SCAN and PBEsol and LAK this cell or the clean one lacks the second, refined self-consistent run, so their difference is less sure.", "r²SCAN": 0.01, "PBEsol": 0.009, "LAK": 0.013}, {"member": "W at the Σ3 (110) twist boundary of Mo (bcc), 2.37 per nm²", "note": "The clean boundary has 0.76 fΩ m² in r²SCAN. In r²SCAN the guest hardly binds to this boundary, if at all, so it wouldn't gather there. Its site lies 3.4 Å from the plane, inside a grain. In r²SCAN and PBEsol and LAK this cell or the clean one lacks the second, refined self-consistent run, so their difference is less sure.", "r²SCAN": 0.006, "PBEsol": 0.005, "LAK": 0.009}, {"member": "W at the Σ3 (111)[1-10] symmetric tilt boundary of Ir (fcc), 3.12 per nm²", "note": "The clean boundary has 0.0979 fΩ m² in r²SCAN. In r²SCAN and PBEsol and LAK and PBEsol+SOC this cell or the clean one lacks the second, refined self-consistent run, so their difference is less sure.", "r²SCAN": 0.189, "PBEsol": 0.179, "LAK": 0.202, "PBEsol+SOC": 0.186}, {"member": "W at the Σ3 (111)[1-10] symmetric tilt boundary of Mo (bcc), 2.91 per nm²", "note": "The clean boundary has 0.787 fΩ m² in r²SCAN. In r²SCAN the guest hardly binds to this boundary, if at all, so it wouldn't gather there. Its site lies 2.8 Å from the plane, inside a grain. In r²SCAN and PBEsol and LAK this cell or the clean one lacks the second, refined self-consistent run, so their difference is less sure.", "r²SCAN": 0.011, "PBEsol": 0.013, "LAK": 0.014}, {"member": "W at the Σ3 (111)[1-10] symmetric tilt boundary of Rh (fcc), 3.2 per nm²", "note": "The clean boundary has 0.0737 fΩ m² in r²SCAN. In r²SCAN and PBEsol and LAK this cell or the clean one lacks the second, refined self-consistent run, so their difference is less sure.", "r²SCAN": 0.146, "PBEsol": 0.143, "LAK": 0.152}, {"member": "W at the Σ3 (112)[1-10] symmetric tilt boundary of Ir (fcc), 2.76 per nm²", "note": "The clean boundary has 0.575 fΩ m² in r²SCAN. In r²SCAN and PBEsol and LAK and PBEsol+SOC this cell or the clean one lacks the second, refined self-consistent run, so their difference is less sure. In the transmission's longer slab r²SCAN leaves a force of 0.13 eV/Å on a relaxed atom.", "r²SCAN": 0.106, "PBEsol": 0.105, "LAK": 0.11, "PBEsol+SOC": 0.123}, {"member": "W at the Σ3 (112)[1-10] symmetric tilt boundary of Mo (bcc), 2.74 per nm²", "note": "The clean boundary has 0.66 fΩ m² in r²SCAN. In r²SCAN the guest hardly binds to this boundary, if at all, so it wouldn't gather there. Its site lies 0.0 Å from the plane. In r²SCAN and PBEsol and LAK this cell or the clean one lacks the second, refined self-consistent run, so their difference is less sure. In the transmission's longer slab r²SCAN leaves a force of 0.11 eV/Å on a relaxed atom.", "r²SCAN": 0.011, "PBEsol": 0.008, "LAK": 0.016}, {"member": "W at the Σ3 (112)[1-10] symmetric tilt boundary of Rh (fcc), 2.83 per nm²", "note": "The clean boundary has 0.368 fΩ m² in r²SCAN. In r²SCAN and PBEsol and LAK this cell or the clean one lacks the second, refined self-consistent run, so their difference is less sure. In the transmission's longer slab r²SCAN leaves a force of 0.11 eV/Å on a relaxed atom.", "r²SCAN": 0.092, "PBEsol": 0.088, "LAK": 0.096}, {"member": "W at the Σ5 (001) twist boundary of Ir (fcc), 2.71 per nm²", "note": "The clean boundary has 0.604 fΩ m² in r²SCAN. In r²SCAN and PBEsol and LAK and PBEsol+SOC this cell or the clean one lacks the second, refined self-consistent run, so their difference is less sure.", "r²SCAN": 0.128, "PBEsol": 0.123, "LAK": 0.136, "PBEsol+SOC": 0.123}, {"member": "W at the Σ5 (001) twist boundary of Mo (bcc), 2.01 per nm²", "note": "The clean boundary has 1.12 fΩ m² in r²SCAN. In r²SCAN the guest hardly binds to this boundary, if at all, so it wouldn't gather there. Its site lies 3.4 Å from the plane, inside a grain. In r²SCAN and PBEsol and LAK this cell or the clean one lacks the second, refined self-consistent run, so their difference is less sure. In the transmission's longer slab r²SCAN leaves a force of 0.11 eV/Å on a relaxed atom.", "r²SCAN": 0.02, "PBEsol": 0.02, "LAK": 0.02}, {"member": "W at the Σ5 (001) twist boundary of Rh (fcc), 2.77 per nm²", "note": "The clean boundary has 0.398 fΩ m² in r²SCAN. From its start at the searched site the grains slid by 0.7 Å, and neighbours' distances changed by up to 0.6 Å. So the boundary has changed its form, and the added resistance includes that. In r²SCAN and PBEsol and LAK this cell or the clean one lacks the second, refined self-consistent run, so their difference is less sure.", "r²SCAN": 0.098, "PBEsol": 0.094, "LAK": 0.099}, {"member": "W at the Σ5 (210)[001] symmetric tilt boundary of Ir (fcc), 3.03 per nm²", "note": "The clean boundary has 0.456 fΩ m² in r²SCAN. In r²SCAN and PBEsol and LAK and PBEsol+SOC this cell or the clean one lacks the second, refined self-consistent run, so their difference is less sure.", "r²SCAN": 0.205, "PBEsol": 0.196, "LAK": 0.215, "PBEsol+SOC": 0.197}, {"member": "W at the Σ5 (210)[001] symmetric tilt boundary of Mo (bcc), 1.13 per nm²", "note": "The clean boundary has 0.946 fΩ m² in r²SCAN. In r²SCAN the guest hardly binds to this boundary, if at all, so it wouldn't gather there. Its site lies 3.6 Å from the plane, inside a grain. In r²SCAN and PBEsol and LAK this cell or the clean one lacks the second, refined self-consistent run, so their difference is less sure.", "r²SCAN": 0.005, "PBEsol": 0.004, "LAK": 0.006}, {"member": "W at the Σ5 (210)[001] symmetric tilt boundary of Rh (fcc), 3.1 per nm²", "note": "The clean boundary has 0.309 fΩ m² in r²SCAN. In r²SCAN and PBEsol and LAK this cell or the clean one lacks the second, refined self-consistent run, so their difference is less sure. In the transmission's longer slab r²SCAN leaves a force of 0.12 eV/Å on a relaxed atom.", "r²SCAN": 0.156, "PBEsol": 0.153, "LAK": 0.157}, {"member": "W at the Σ5 (310)[001] symmetric tilt boundary of Ir (fcc), 4.28 per nm²", "note": "The clean boundary has 0.789 fΩ m² in r²SCAN. In r²SCAN and PBEsol and LAK and PBEsol+SOC this cell or the clean one lacks the second, refined self-consistent run, so their difference is less sure. In the transmission's longer slab r²SCAN leaves a force of 0.11 eV/Å on a relaxed atom.", "r²SCAN": 0.184, "PBEsol": 0.175, "LAK": 0.193, "PBEsol+SOC": 0.187}, {"member": "W at the Σ5 (310)[001] symmetric tilt boundary of Mo (bcc), 3.19 per nm²", "note": "The clean boundary has 0.668 fΩ m² in r²SCAN. In r²SCAN the guest hardly binds to this boundary, if at all, so it wouldn't gather there. Its site lies 3.1 Å from the plane, inside a grain. In r²SCAN and PBEsol and LAK this cell or the clean one lacks the second, refined self-consistent run, so their difference is less sure.", "r²SCAN": 0.015, "PBEsol": 0.01, "LAK": 0.023}, {"member": "W at the Σ5 (310)[001] symmetric tilt boundary of Rh (fcc), 4.38 per nm²", "note": "The clean boundary has 0.525 fΩ m² in r²SCAN. In r²SCAN and PBEsol and LAK this cell or the clean one lacks the second, refined self-consistent run, so their difference is less sure. In the transmission's longer slab r²SCAN leaves a force of 0.12 eV/Å on a relaxed atom.", "r²SCAN": 0.141, "PBEsol": 0.137, "LAK": 0.145}, {"member": "W at the Σ7 (0001) twist boundary of Ru (hcp), 2.26 per nm²", "note": "The clean boundary has 0.627 fΩ m² in r²SCAN. In r²SCAN and PBEsol and LAK this cell or the clean one lacks the second, refined self-consistent run, so their difference is less sure.", "r²SCAN": 0.06, "PBEsol": 0.056, "LAK": 0.068}, {"member": "W at the Σ7 (21-30)[0001] symmetric tilt boundary of Ru (hcp), 3.28 per nm²", "note": "The clean boundary has 0.576 fΩ m² in r²SCAN. In r²SCAN and PBEsol and LAK this cell or the clean one lacks the second, refined self-consistent run, so their difference is less sure.", "r²SCAN": 0.121, "PBEsol": 0.116, "LAK": 0.132}, {"member": "W at the Σ7 (321)[-111] symmetric tilt boundary of Ir (fcc), 3.62 per nm²", "note": "The clean boundary has 0.755 fΩ m² in r²SCAN. In r²SCAN the guest hardly binds to this boundary, if at all, so it wouldn't gather there. Its site lies 2.9 Å from the plane, inside a grain. In r²SCAN and PBEsol and LAK and PBEsol+SOC this cell or the clean one lacks the second, refined self-consistent run, so their difference is less sure.", "r²SCAN": 0.201, "PBEsol": 0.197, "LAK": 0.21, "PBEsol+SOC": 0.216}, {"member": "W at the Σ7 (321)[-111] symmetric tilt boundary of Mo (bcc), 2.69 per nm²", "note": "The clean boundary has 0.767 fΩ m² in r²SCAN. In r²SCAN the guest hardly binds to this boundary, if at all, so it wouldn't gather there. Its site lies 3.3 Å from the plane, inside a grain. In r²SCAN and PBEsol and LAK this cell or the clean one lacks the second, refined self-consistent run, so their difference is less sure. In the transmission's longer slab r²SCAN leaves a force of 0.12 eV/Å on a relaxed atom.", "r²SCAN": 0.023, "PBEsol": 0.019, "LAK": 0.028}, {"member": "W at the Σ7 (321)[-111] symmetric tilt boundary of Rh (fcc), 3.7 per nm²", "note": "The clean boundary has 0.503 fΩ m² in r²SCAN. In r²SCAN the guest hardly binds to this boundary, if at all, so it wouldn't gather there. Its site lies 2.9 Å from the plane, inside a grain. In r²SCAN and PBEsol and LAK this cell or the clean one lacks the second, refined self-consistent run, so their difference is less sure.", "r²SCAN": 0.172, "PBEsol": 0.174, "LAK": 0.174}, {"member": "W at the Σ9 (114)[1-10] symmetric tilt boundary of Ir (fcc), 3.19 per nm²", "note": "The clean boundary has 0.55 fΩ m² in r²SCAN. Few or none of the search's random starts led straight to this form, so a lower one may well exist. In r²SCAN and PBEsol and LAK and PBEsol+SOC this cell or the clean one lacks the second, refined self-consistent run, so their difference is less sure.", "r²SCAN": 0.167, "PBEsol": 0.166, "LAK": 0.175, "PBEsol+SOC": 0.163}, {"member": "W at the Σ9 (114)[1-10] symmetric tilt boundary of Mo (bcc), 2.37 per nm²", "note": "The clean boundary has 0.891 fΩ m² in r²SCAN. In r²SCAN the guest hardly binds to this boundary, if at all, so it wouldn't gather there. Its site lies 2.9 Å from the plane, inside a grain. In r²SCAN and PBEsol and LAK this cell or the clean one lacks the second, refined self-consistent run, so their difference is less sure.", "r²SCAN": 0.017, "PBEsol": 0.018, "LAK": 0.017}, {"member": "W at the Σ9 (114)[1-10] symmetric tilt boundary of Rh (fcc), 3.26 per nm²", "note": "The clean boundary has 0.41 fΩ m² in r²SCAN. In r²SCAN and PBEsol and LAK this cell or the clean one lacks the second, refined self-consistent run, so their difference is less sure.", "r²SCAN": 0.101, "PBEsol": 0.101, "LAK": 0.103}, {"member": "W at the Σ9 (221)[1-10] symmetric tilt boundary of Ir (fcc), 2.25 per nm²", "note": "The clean boundary has 0.634 fΩ m² in r²SCAN. In r²SCAN and PBEsol and LAK and PBEsol+SOC this cell or the clean one lacks the second, refined self-consistent run, so their difference is less sure.", "r²SCAN": 0.123, "PBEsol": 0.119, "LAK": 0.133, "PBEsol+SOC": 0.112}, {"member": "W at the Σ9 (221)[1-10] symmetric tilt boundary of Mo (bcc), 3.36 per nm²", "note": "The clean boundary has 0.894 fΩ m² in r²SCAN. In r²SCAN the guest hardly binds to this boundary, if at all, so it wouldn't gather there. Its site lies 3.8 Å from the plane, inside a grain. In r²SCAN and PBEsol and LAK this cell or the clean one lacks the second, refined self-consistent run, so their difference is less sure. In the transmission's longer slab r²SCAN leaves a force of 0.11 eV/Å on a relaxed atom.", "r²SCAN": 0.0, "PBEsol": 0.001, "LAK": -0.001}, {"member": "W at the Σ9 (221)[1-10] symmetric tilt boundary of Rh (fcc), 2.31 per nm²", "note": "The clean boundary has 0.404 fΩ m² in r²SCAN. In r²SCAN and PBEsol and LAK this cell or the clean one lacks the second, refined self-consistent run, so their difference is less sure.", "r²SCAN": 0.106, "PBEsol": 0.103, "LAK": 0.109}, {"member": "W in place of Al at the (101)[010] symmetric tilt boundary of CuAl2 (θ phase), 4.34 per nm²", "note": "The clean boundary has 0.669 fΩ m² in r²SCAN. In r²SCAN and PBEsol and LAK this cell or the clean one lacks the second, refined self-consistent run, so their difference is less sure.", "r²SCAN": 1.09, "PBEsol": 1.06, "LAK": 1.11}, {"member": "W in place of Al at the (112)[1-10] symmetric tilt boundary of CuAl2 (θ phase), 1.21 per nm²", "note": "The clean boundary has 0.588 fΩ m² in r²SCAN. Its disturbed atoms lie in separate layers, or spread over more than 9 Å, so it may include a fault beside the named boundary, and its values are those of the whole. Few or none of the search's random starts led straight to this form, so a lower one may well exist. In r²SCAN and PBEsol and LAK this cell or the clean one lacks the second, refined self-consistent run, so their difference is less sure. In the transmission's longer slab r²SCAN leaves a force of 0.12 eV/Å on a relaxed atom.", "r²SCAN": 0.313, "PBEsol": 0.3, "LAK": 0.323}, {"member": "W in place of Al at the (211) twin boundary of CuAl2 (θ phase), 2.71 per nm²", "note": "The clean boundary has 0.914 fΩ m² in r²SCAN. Its disturbed atoms lie in separate layers, or spread over more than 9 Å, so it may include a fault beside the named boundary, and its values are those of the whole. In r²SCAN and PBEsol and LAK this cell or the clean one lacks the second, refined self-consistent run, so their difference is less sure.", "r²SCAN": 0.347, "PBEsol": 0.327, "LAK": 0.334}, {"member": "W in place of Al at the Σ11 (113)[1-10] symmetric tilt boundary of Al3Sc (L12), 1.81 per nm²", "note": "The clean boundary has 1.74 fΩ m² in r²SCAN. In r²SCAN and PBEsol and LAK this cell or the clean one lacks the second, refined self-consistent run, so their difference is less sure.", "r²SCAN": -0.13, "PBEsol": -0.14, "LAK": -0.14}, {"member": "W in place of Al at the Σ3 (111)[1-10] symmetric tilt boundary of NiAl (CsCl type), 3.52 per nm²", "note": "The clean boundary has 0.7 fΩ m² in r²SCAN. In r²SCAN and PBEsol and LAK this cell or the clean one lacks the second, refined self-consistent run, so their difference is less sure.", "r²SCAN": 0.543, "PBEsol": 0.536, "LAK": 0.587}, {"member": "W in place of Al at the Σ3 (111)[1-10] symmetric tilt boundary of RuAl (CsCl type), 3.24 per nm²", "note": "The clean boundary has 1.5 fΩ m² in r²SCAN. In r²SCAN the guest hardly binds to this boundary, if at all, so it wouldn't gather there. Its site lies 2.0 Å from the plane. The methods differ by more than twofold on what the guest adds, so its size is unsettled. In r²SCAN and PBEsol and LAK this cell or the clean one lacks the second, refined self-consistent run, so their difference is less sure.", "r²SCAN": 0.06, "PBEsol": -0.01, "LAK": 0.11}, {"member": "W in place of Al at the Σ3 (112)[1-10] symmetric tilt boundary of Al3Sc (L12), 1.22 per nm²", "note": "The clean boundary has 1.78 fΩ m² in r²SCAN. In r²SCAN and PBEsol and LAK this cell or the clean one lacks the second, refined self-consistent run, so their difference is less sure. In the transmission's longer slab r²SCAN leaves a force of 0.10 eV/Å on a relaxed atom.", "r²SCAN": 0.02, "PBEsol": 0.03, "LAK": 0.03}, {"member": "W in place of Al at the Σ3 (112)[1-10] symmetric tilt boundary of NiAl (CsCl type), 2.49 per nm²", "note": "The clean boundary has 0.291 fΩ m² in r²SCAN. In r²SCAN and PBEsol and LAK this cell or the clean one lacks the second, refined self-consistent run, so their difference is less sure.", "r²SCAN": 0.526, "PBEsol": 0.543, "LAK": 0.506}, {"member": "W in place of Al at the Σ3 (112)[1-10] symmetric tilt boundary of RuAl (CsCl type), 2.29 per nm²", "note": "The clean boundary has 0.655 fΩ m² in r²SCAN. In r²SCAN and PBEsol and LAK this cell or the clean one lacks the second, refined self-consistent run, so their difference is less sure.", "r²SCAN": 0.149, "PBEsol": 0.155, "LAK": 0.137}, {"member": "W in place of Al at the Σ5 (210)[001] symmetric tilt boundary of Al3Sc (L12), 2.68 per nm²", "note": "The clean boundary has 1.54 fΩ m² in r²SCAN. In r²SCAN and PBEsol and LAK this cell or the clean one lacks the second, refined self-consistent run, so their difference is less sure.", "r²SCAN": 1.32, "PBEsol": 1.28, "LAK": 1.35}, {"member": "W in place of Al at the Σ5 (210)[001] symmetric tilt boundary of NiAl (CsCl type), 2.73 per nm²", "note": "The clean boundary has 0.817 fΩ m² in r²SCAN. In r²SCAN and PBEsol and LAK this cell or the clean one lacks the second, refined self-consistent run, so their difference is less sure.", "r²SCAN": 0.448, "PBEsol": 0.434, "LAK": 0.468}, {"member": "W in place of Al at the Σ5 (210)[001] symmetric tilt boundary of RuAl (CsCl type), 2.51 per nm²", "note": "The clean boundary has 1.81 fΩ m² in r²SCAN. In r²SCAN the guest hardly binds to this boundary, if at all, so it wouldn't gather there. Its site lies 2.0 Å from the plane. In r²SCAN and PBEsol and LAK this cell or the clean one lacks the second, refined self-consistent run, so their difference is less sure. In the transmission's longer slab r²SCAN leaves a force of 0.16 eV/Å on a relaxed atom.", "r²SCAN": 0.53, "PBEsol": 0.42, "LAK": 0.63}, {"member": "W in place of Al at the Σ5 (310)[001] symmetric tilt boundary of Al3Sc (L12), 1.89 per nm²", "note": "The clean boundary has 1.79 fΩ m² in r²SCAN. In r²SCAN and PBEsol and LAK this cell or the clean one lacks the second, refined self-consistent run, so their difference is less sure.", "r²SCAN": -0.03, "PBEsol": -0.04, "LAK": -0.02}, {"member": "W in place of Al at the Σ5 (310)[001] symmetric tilt boundary of CuAl2 (θ phase), 2.2 per nm²", "note": "The clean boundary has 0.502 fΩ m² in r²SCAN. Its disturbed atoms lie in separate layers, or spread over more than 9 Å, so it may include a fault beside the named boundary, and its values are those of the whole. In r²SCAN and PBEsol and LAK this cell or the clean one lacks the second, refined self-consistent run, so their difference is less sure.", "r²SCAN": 0.476, "PBEsol": 0.471, "LAK": 0.468}, {"member": "W in place of Al at the Σ5 (310)[001] symmetric tilt boundary of NiAl (CsCl type), 3.86 per nm²", "note": "The clean boundary has 0.575 fΩ m² in r²SCAN. From its start at the searched site the grains slid by 0.5 Å, and neighbours' distances changed by up to 0.8 Å. So the boundary has changed its form, and the added resistance includes that. In r²SCAN and PBEsol and LAK this cell or the clean one lacks the second, refined self-consistent run, so their difference is less sure.", "r²SCAN": 0.353, "PBEsol": 0.352, "LAK": 0.351}, {"member": "W in place of Al at the Σ5 (310)[001] symmetric tilt boundary of RuAl (CsCl type), 3.55 per nm²", "note": "The clean boundary has 2.39 fΩ m² in r²SCAN. In r²SCAN the guest hardly binds to this boundary, if at all, so it wouldn't gather there. Its site lies 3.3 Å from the plane, inside a grain. In r²SCAN and PBEsol and LAK this cell or the clean one lacks the second, refined self-consistent run, so their difference is less sure. In the transmission's longer slab r²SCAN leaves a force of 0.11 eV/Å on a relaxed atom.", "r²SCAN": 0.18, "PBEsol": 0.22, "LAK": 0.16}, {"member": "W in place of Al at the Σ7 (321)[-111] symmetric tilt boundary of NiAl (CsCl type), 3.26 per nm²", "note": "The clean boundary has 0.739 fΩ m² in r²SCAN. In r²SCAN and PBEsol and LAK this cell or the clean one lacks the second, refined self-consistent run, so their difference is less sure.", "r²SCAN": 0.546, "PBEsol": 0.51, "LAK": 0.584}, {"member": "W in place of Al at the Σ7 (321)[-111] symmetric tilt boundary of RuAl (CsCl type), 3.0 per nm²", "note": "The clean boundary has 1.12 fΩ m² in r²SCAN. In r²SCAN the guest hardly binds to this boundary, if at all, so it wouldn't gather there. Its site lies 3.0 Å from the plane, inside a grain. In r²SCAN and PBEsol and LAK this cell or the clean one lacks the second, refined self-consistent run, so their difference is less sure.", "r²SCAN": 0.78, "PBEsol": 0.71, "LAK": 0.87}, {"member": "W in place of Al at the Σ9 (221)[1-10] symmetric tilt boundary of NiAl (CsCl type), 4.06 per nm²", "note": "The clean boundary has 1.11 fΩ m² in r²SCAN. Few or none of the search's random starts led straight to this form, so a lower one may well exist. In r²SCAN and PBEsol and LAK this cell or the clean one lacks the second, refined self-consistent run, so their difference is less sure.", "r²SCAN": 0.42, "PBEsol": 0.46, "LAK": 0.4}, {"member": "W in place of Al at the Σ9 (221)[1-10] symmetric tilt boundary of RuAl (CsCl type), 3.75 per nm²", "note": "The clean boundary has 0.85 fΩ m² in r²SCAN. In r²SCAN the guest hardly binds to this boundary, if at all, so it wouldn't gather there. Its site lies 1.7 Å from the plane. In r²SCAN and PBEsol and LAK this cell or the clean one lacks the second, refined self-consistent run, so their difference is less sure.", "r²SCAN": 0.493, "PBEsol": 0.447, "LAK": 0.545}, {"member": "W in place of Co at the Σ11 (113)[1-10] symmetric tilt boundary of CoSi2 (fluorite), 2.13 per nm²", "note": "The clean boundary has 1.99 fΩ m² in r²SCAN. In r²SCAN and PBEsol and LAK this cell or the clean one lacks the second, refined self-consistent run, so their difference is less sure.", "r²SCAN": -0.16, "PBEsol": -0.14, "LAK": -0.14}, {"member": "W in place of Co at the Σ3 (112)[1-10] symmetric tilt boundary of CoSi2 (fluorite), 2.89 per nm²", "note": "The clean boundary has 1.71 fΩ m² in r²SCAN. From its start at the searched site the grains slid by 0.6 Å, and neighbours' distances changed by up to 0.4 Å. So the boundary has changed its form, and the added resistance includes that. In r²SCAN and PBEsol and LAK this cell or the clean one lacks the second, refined self-consistent run, so their difference is less sure.", "r²SCAN": 1.11, "PBEsol": 1.1, "LAK": 1.08}, {"member": "W in place of Co at the Σ5 (310)[001] symmetric tilt boundary of CoSi2 (fluorite), 1.12 per nm²", "note": "The clean boundary has 2.35 fΩ m² in r²SCAN. Few or none of the search's random starts led straight to this form, so a lower one may well exist. The dilute search set a lower form aside, since the host changed in it or the guest left. In r²SCAN and PBEsol and LAK this cell or the clean one lacks the second, refined self-consistent run, so their difference is less sure.", "r²SCAN": 0.35, "PBEsol": 0.29, "LAK": 0.42}, {"member": "W in place of Cu at the (101)[010] symmetric tilt boundary of CuAl2 (θ phase), 4.34 per nm²", "note": "The clean boundary has 0.669 fΩ m² in r²SCAN. From its start at the searched site the grains slid by 0.0 Å, and neighbours' distances changed by up to 0.7 Å. So the boundary has changed its form, and the added resistance includes that. In r²SCAN and PBEsol and LAK this cell or the clean one lacks the second, refined self-consistent run, so their difference is less sure.", "r²SCAN": 1.79, "PBEsol": 1.58, "LAK": 1.84}, {"member": "W in place of Cu at the (112)[1-10] symmetric tilt boundary of CuAl2 (θ phase), 1.21 per nm²", "note": "The clean boundary has 0.588 fΩ m² in r²SCAN. Its disturbed atoms lie in separate layers, or spread over more than 9 Å, so it may include a fault beside the named boundary, and its values are those of the whole. Few or none of the search's random starts led straight to this form, so a lower one may well exist. In r²SCAN and PBEsol and LAK this cell or the clean one lacks the second, refined self-consistent run, so their difference is less sure.", "r²SCAN": 0.325, "PBEsol": 0.327, "LAK": 0.327}, {"member": "W in place of Cu at the (211) twin boundary of CuAl2 (θ phase), 2.71 per nm²", "note": "The clean boundary has 0.914 fΩ m² in r²SCAN. Its disturbed atoms lie in separate layers, or spread over more than 9 Å, so it may include a fault beside the named boundary, and its values are those of the whole. In r²SCAN and PBEsol and LAK this cell or the clean one lacks the second, refined self-consistent run, so their difference is less sure.", "r²SCAN": 0.295, "PBEsol": 0.268, "LAK": 0.294}, {"member": "W in place of Cu at the Σ5 (310)[001] symmetric tilt boundary of CuAl2 (θ phase), 2.2 per nm²", "note": "The clean boundary has 0.502 fΩ m² in r²SCAN. Its disturbed atoms lie in separate layers, or spread over more than 9 Å, so it may include a fault beside the named boundary, and its values are those of the whole. From its start at the searched site the grains slid by 0.7 Å, and neighbours' distances changed by up to 1.1 Å. So the boundary has changed its form, and the added resistance includes that. In r²SCAN and PBEsol and LAK this cell or the clean one lacks the second, refined self-consistent run, so their difference is less sure.", "r²SCAN": 0.704, "PBEsol": 0.689, "LAK": 0.704}, {"member": "W in place of Mo at the (112)[1-10] symmetric tilt boundary of MoSi2 (C11b), 2.44 per nm²", "note": "The clean boundary has 14.8 fΩ m² in r²SCAN. In r²SCAN the guest hardly binds to this boundary, if at all, so it wouldn't gather there. Its site lies 0.0 Å from the plane. In r²SCAN and PBEsol and LAK this cell or the clean one lacks the second, refined self-consistent run, so their difference is less sure. That matters more in this crystal. In the transmission's longer slab r²SCAN leaves a force of 0.11 eV/Å on a relaxed atom. In r²SCAN, PBEsol and LAK: a crystal has few channels. ", "r²SCAN": 0.1, "PBEsol": -0.1, "LAK": 0.5}, {"member": "W in place of Ni at the (011) twin boundary of NiSi (MnP type), 3.01 per nm²", "note": "The clean boundary has 1.84 fΩ m² in r²SCAN. In r²SCAN and PBEsol and LAK this cell or the clean one lacks the second, refined self-consistent run, so their difference is less sure.", "r²SCAN": 0.43, "PBEsol": 0.46, "LAK": 0.39}, {"member": "W in place of Ni at the (101) twin boundary of NiSi (MnP type), 1.98 per nm²", "note": "The clean boundary has 1.67 fΩ m² in r²SCAN. Few or none of the search's random starts led straight to this form, so a lower one may well exist. In r²SCAN and PBEsol and LAK this cell or the clean one lacks the second, refined self-consistent run, so their difference is less sure.", "r²SCAN": 1.26, "PBEsol": 1.22, "LAK": 1.27}, {"member": "W in place of Ni at the (110) twin boundary of NiSi (MnP type), 2.94 per nm²", "note": "The clean boundary has 1.17 fΩ m² in r²SCAN. In r²SCAN and PBEsol and LAK this cell or the clean one lacks the second, refined self-consistent run, so their difference is less sure.", "r²SCAN": 0.71, "PBEsol": 0.69, "LAK": 0.72}, {"member": "W in place of Ni at the Σ3 (111)[1-10] symmetric tilt boundary of NiAl (CsCl type), 3.52 per nm²", "note": "The clean boundary has 0.7 fΩ m² in r²SCAN. In r²SCAN and PBEsol and LAK this cell or the clean one lacks the second, refined self-consistent run, so their difference is less sure.", "r²SCAN": 0.541, "PBEsol": 0.506, "LAK": 0.586}, {"member": "W in place of Ni at the Σ3 (112)[1-10] symmetric tilt boundary of NiAl (CsCl type), 2.49 per nm²", "note": "The clean boundary has 0.291 fΩ m² in r²SCAN. In r²SCAN and PBEsol and LAK this cell or the clean one lacks the second, refined self-consistent run, so their difference is less sure.", "r²SCAN": 0.448, "PBEsol": 0.442, "LAK": 0.455}, {"member": "W in place of Ni at the Σ5 (210)[001] symmetric tilt boundary of NiAl (CsCl type), 2.73 per nm²", "note": "The clean boundary has 0.817 fΩ m² in r²SCAN. From its start at the searched site the grains slid by 0.1 Å, and neighbours' distances changed by up to 1.0 Å. So the boundary has changed its form, and the added resistance includes that. In r²SCAN and PBEsol and LAK this cell or the clean one lacks the second, refined self-consistent run, so their difference is less sure.", "r²SCAN": 0.426, "PBEsol": 0.424, "LAK": 0.437}, {"member": "W in place of Ni at the Σ5 (310)[001] symmetric tilt boundary of NiAl (CsCl type), 3.86 per nm²", "note": "The clean boundary has 0.575 fΩ m² in r²SCAN. In r²SCAN and PBEsol and LAK this cell or the clean one lacks the second, refined self-consistent run, so their difference is less sure.", "r²SCAN": 0.291, "PBEsol": 0.287, "LAK": 0.311}, {"member": "W in place of Ni at the Σ9 (221)[1-10] symmetric tilt boundary of NiAl (CsCl type), 4.06 per nm²", "note": "The clean boundary has 1.11 fΩ m² in r²SCAN. Few or none of the search's random starts led straight to this form, so a lower one may well exist. In r²SCAN and PBEsol and LAK this cell or the clean one lacks the second, refined self-consistent run, so their difference is less sure.", "r²SCAN": 0.26, "PBEsol": 0.24, "LAK": 0.24}, {"member": "W in place of Ru at the Σ3 (111)[1-10] symmetric tilt boundary of RuAl (CsCl type), 3.24 per nm²", "note": "The clean boundary has 1.5 fΩ m² in r²SCAN. In r²SCAN and PBEsol and LAK this cell or the clean one lacks the second, refined self-consistent run, so their difference is less sure.", "r²SCAN": 0.7, "PBEsol": 0.57, "LAK": 0.79}, {"member": "W in place of Ru at the Σ3 (112)[1-10] symmetric tilt boundary of RuAl (CsCl type), 2.29 per nm²", "note": "The clean boundary has 0.655 fΩ m² in r²SCAN. In r²SCAN and PBEsol and LAK this cell or the clean one lacks the second, refined self-consistent run, so their difference is less sure.", "r²SCAN": 0.345, "PBEsol": 0.351, "LAK": 0.339}, {"member": "W in place of Ru at the Σ5 (210)[001] symmetric tilt boundary of RuAl (CsCl type), 2.51 per nm²", "note": "The clean boundary has 1.81 fΩ m² in r²SCAN. From its start at the searched site the grains slid by 3.4 Å, and neighbours' distances changed by up to 2.1 Å. So the boundary has changed its form, and the added resistance includes that. In r²SCAN and PBEsol and LAK this cell or the clean one lacks the second, refined self-consistent run, so their difference is less sure. In the transmission's longer slab r²SCAN leaves a force of 0.15 eV/Å on a relaxed atom.", "r²SCAN": 1.26, "PBEsol": 1.18, "LAK": 1.39}, {"member": "W in place of Ru at the Σ5 (310)[001] symmetric tilt boundary of RuAl (CsCl type), 3.55 per nm²", "note": "The clean boundary has 2.39 fΩ m² in r²SCAN. In r²SCAN and PBEsol and LAK this cell or the clean one lacks the second, refined self-consistent run, so their difference is less sure. In the transmission's longer slab r²SCAN leaves a force of 0.11 eV/Å on a relaxed atom.", "r²SCAN": 1.08, "PBEsol": 1.0, "LAK": 1.2}, {"member": "W in place of Ru at the Σ7 (321)[-111] symmetric tilt boundary of RuAl (CsCl type), 3.0 per nm²", "note": "The clean boundary has 1.12 fΩ m² in r²SCAN. From its start at the searched site the grains slid by 0.8 Å, and neighbours' distances changed by up to 1.1 Å. So the boundary has changed its form, and the added resistance includes that. In r²SCAN and PBEsol and LAK this cell or the clean one lacks the second, refined self-consistent run, so their difference is less sure.", "r²SCAN": 0.48, "PBEsol": 0.47, "LAK": 0.49}, {"member": "W in place of Ru at the Σ9 (221)[1-10] symmetric tilt boundary of RuAl (CsCl type), 3.75 per nm²", "note": "The clean boundary has 0.85 fΩ m² in r²SCAN. In r²SCAN and PBEsol and LAK this cell or the clean one lacks the second, refined self-consistent run, so their difference is less sure.", "r²SCAN": 0.856, "PBEsol": 0.855, "LAK": 0.844}, {"member": "W in place of Sc at the Σ11 (113)[1-10] symmetric tilt boundary of Al3Sc (L12), 1.81 per nm²", "note": "The clean boundary has 1.74 fΩ m² in r²SCAN. In r²SCAN and PBEsol and LAK this cell or the clean one lacks the second, refined self-consistent run, so their difference is less sure.", "r²SCAN": -0.17, "PBEsol": -0.15, "LAK": -0.2}, {"member": "W in place of Sc at the Σ3 (112)[1-10] symmetric tilt boundary of Al3Sc (L12), 1.22 per nm²", "note": "The clean boundary has 1.78 fΩ m² in r²SCAN. In r²SCAN and PBEsol and LAK this cell or the clean one lacks the second, refined self-consistent run, so their difference is less sure. In the transmission's longer slab r²SCAN leaves a force of 0.10 eV/Å on a relaxed atom.", "r²SCAN": 0.25, "PBEsol": 0.25, "LAK": 0.26}, {"member": "W in place of Sc at the Σ5 (210)[001] symmetric tilt boundary of Al3Sc (L12), 2.68 per nm²", "note": "The clean boundary has 1.54 fΩ m² in r²SCAN. In r²SCAN and PBEsol and LAK this cell or the clean one lacks the second, refined self-consistent run, so their difference is less sure.", "r²SCAN": 0.67, "PBEsol": 0.67, "LAK": 0.69}, {"member": "W in place of Sc at the Σ5 (310)[001] symmetric tilt boundary of Al3Sc (L12), 1.89 per nm²", "note": "The clean boundary has 1.79 fΩ m² in r²SCAN. In r²SCAN and PBEsol and LAK this cell or the clean one lacks the second, refined self-consistent run, so their difference is less sure.", "r²SCAN": 0.22, "PBEsol": 0.18, "LAK": 0.25}, {"member": "W in place of Si at the (011) twin boundary of NiSi (MnP type), 3.01 per nm²", "note": "The clean boundary has 1.84 fΩ m² in r²SCAN. From its start at the searched site the grains slid by 1.3 Å, and neighbours' distances changed by up to 1.2 Å. So the boundary has changed its form, and the added resistance includes that. In r²SCAN and PBEsol and LAK this cell or the clean one lacks the second, refined self-consistent run, so their difference is less sure.", "r²SCAN": 1.15, "PBEsol": 1.01, "LAK": 1.3}, {"member": "W in place of Si at the (011) twin boundary of TiSi2 (C54), 3.53 per nm²", "note": "The clean boundary has 0.827 fΩ m² in r²SCAN. In r²SCAN and PBEsol and LAK this cell or the clean one lacks the second, refined self-consistent run, so their difference is less sure.", "r²SCAN": 0.829, "PBEsol": 0.868, "LAK": 0.817}, {"member": "W in place of Si at the (101) twin boundary of NiSi (MnP type), 1.98 per nm²", "note": "The clean boundary has 1.67 fΩ m² in r²SCAN. Few or none of the search's random starts led straight to this form, so a lower one may well exist. In r²SCAN and PBEsol and LAK this cell or the clean one lacks the second, refined self-consistent run, so their difference is less sure.", "r²SCAN": 0.81, "PBEsol": 0.74, "LAK": 0.86}, {"member": "W in place of Si at the (110) twin boundary of NiSi (MnP type), 2.94 per nm²", "note": "The clean boundary has 1.17 fΩ m² in r²SCAN. In r²SCAN and PBEsol and LAK this cell or the clean one lacks the second, refined self-consistent run, so their difference is less sure.", "r²SCAN": 0.79, "PBEsol": 0.73, "LAK": 0.82}, {"member": "W in place of Si at the (112)[1-10] symmetric tilt boundary of MoSi2 (C11b), 1.22 per nm²", "note": "The clean boundary has 14.8 fΩ m² in r²SCAN. In r²SCAN and PBEsol and LAK this cell or the clean one lacks the second, refined self-consistent run, so their difference is less sure. That matters more in this crystal. In the transmission's longer slab r²SCAN leaves a force of 0.11 eV/Å on a relaxed atom. In r²SCAN, PBEsol and LAK: a crystal has few channels. ", "r²SCAN": -5.0, "PBEsol": -5.1, "LAK": -5.0}, {"member": "W in place of Si at the (113) twin boundary of TiSi2 (C54), 2.79 per nm²", "note": "The clean boundary has 1.67 fΩ m² in r²SCAN. In r²SCAN and PBEsol and LAK this cell or the clean one lacks the second, refined self-consistent run, so their difference is less sure.", "r²SCAN": 0.07, "PBEsol": 0.08, "LAK": 0.04}, {"member": "W in place of Si at the (131) twin boundary of TiSi2 (C54), 2.74 per nm²", "note": "The clean boundary has 1.94 fΩ m² in r²SCAN. In r²SCAN and PBEsol and LAK this cell or the clean one lacks the second, refined self-consistent run, so their difference is less sure.", "r²SCAN": 0.35, "PBEsol": 0.35, "LAK": 0.34}, {"member": "W in place of Si at the Σ11 (113)[1-10] symmetric tilt boundary of CoSi2 (fluorite), 2.13 per nm²", "note": "The clean boundary has 1.99 fΩ m² in r²SCAN. In r²SCAN and PBEsol and LAK this cell or the clean one lacks the second, refined self-consistent run, so their difference is less sure.", "r²SCAN": 2.13, "PBEsol": 2.0, "LAK": 2.23}, {"member": "W in place of Si at the Σ5 (310)[001] symmetric tilt boundary of CoSi2 (fluorite), 1.12 per nm²", "note": "The clean boundary has 2.35 fΩ m² in r²SCAN. Few or none of the search's random starts led straight to this form, so a lower one may well exist. In r²SCAN and PBEsol and LAK this cell or the clean one lacks the second, refined self-consistent run, so their difference is less sure.", "r²SCAN": 0.09, "PBEsol": 0.11, "LAK": 0.07}, {"member": "W in place of Si at the Σ9 (221)[1-10] symmetric tilt boundary of CoSi2 (fluorite), 2.36 per nm²", "note": "The clean boundary has 1.98 fΩ m² in r²SCAN. From its start at the searched site the grains slid by 0.1 Å, and neighbours' distances changed by up to 0.8 Å. So the boundary has changed its form, and the added resistance includes that. In r²SCAN and PBEsol and LAK this cell or the clean one lacks the second, refined self-consistent run, so their difference is less sure.", "r²SCAN": 0.92, "PBEsol": 0.85, "LAK": 0.98}, {"member": "W in place of Ti at the (011) twin boundary of TiSi2 (C54), 3.53 per nm²", "note": "The clean boundary has 0.827 fΩ m² in r²SCAN. In r²SCAN the guest hardly binds to this boundary, if at all, so it wouldn't gather there. Its site lies 3.0 Å from the plane, inside a grain. In r²SCAN and PBEsol and LAK this cell or the clean one lacks the second, refined self-consistent run, so their difference is less sure.", "r²SCAN": 0.568, "PBEsol": 0.567, "LAK": 0.579}, {"member": "W in place of Ti at the (113) twin boundary of TiSi2 (C54), 2.79 per nm²", "note": "The clean boundary has 1.67 fΩ m² in r²SCAN. In r²SCAN the guest hardly binds to this boundary, if at all, so it wouldn't gather there. Its site lies 1.3 Å from the plane. In r²SCAN and PBEsol and LAK this cell or the clean one lacks the second, refined self-consistent run, so their difference is less sure.", "r²SCAN": 0.38, "PBEsol": 0.4, "LAK": 0.37}, {"member": "W in place of Ti at the (131) twin boundary of TiSi2 (C54), 2.74 per nm²", "note": "The clean boundary has 1.94 fΩ m² in r²SCAN. In r²SCAN the guest hardly binds to this boundary, if at all, so it wouldn't gather there. Its site lies 0.4 Å from the plane. In r²SCAN and PBEsol and LAK this cell or the clean one lacks the second, refined self-consistent run, so their difference is less sure.", "r²SCAN": 0.64, "PBEsol": 0.6, "LAK": 0.64}], "agreement": {"margin": 0.004, "all methods": {"on_each_member's_sign": {"agree": 108, "disagree": 2, "too_close_to_tell": 5}, "on_each_pair's_order": {"agree": 6206, "disagree": 220, "too_close_to_tell": 129}}, "PBEsol against r²SCAN": {"on_each_member's_sign": {"agree": 108, "disagree": 2, "too_close_to_tell": 5}, "on_each_pair's_order": {"agree": 6337, "disagree": 105, "too_close_to_tell": 113}, "mean_difference": -0.0172, "mean_absolute_difference_as_percent_of_the_mean_size": 5.1, "mean_absolute_difference_in_changes_between_members_as_percent_of_their_mean_size": 6.7}, "LAK against r²SCAN": {"on_each_member's_sign": {"agree": 112, "disagree": 0, "too_close_to_tell": 3}, "on_each_pair's_order": {"agree": 6340, "disagree": 94, "too_close_to_tell": 121}, "mean_difference": 0.0163, "mean_absolute_difference_as_percent_of_the_mean_size": 5.1, "mean_absolute_difference_in_changes_between_members_as_percent_of_their_mean_size": 6.7}, "PBEsol+SOC against r²SCAN": {"on_each_member's_sign": {"agree": 9, "disagree": 0}, "on_each_pair's_order": {"agree": 31, "disagree": 1, "too_close_to_tell": 4}, "mean_difference": 0.000444, "mean_absolute_difference_as_percent_of_the_mean_size": 4.6, "mean_absolute_difference_in_changes_between_members_as_percent_of_their_mean_size": 25.0}}}, {"quantity": "the added resistance, in % of the clean boundary's", "methods_and_checks": [{"for": ["W at the Σ11 (113)[1-10] symmetric tilt boundary of Cu (fcc), 3.14 per nm²", "W at the Σ11 (332)[1-10] symmetric tilt boundary of Cu (fcc), 3.34 per nm²", "W at the Σ13 (431)[-111] symmetric tilt boundary of Cu (fcc), 3.07 per nm²", "W at the Σ17 (410)[001] symmetric tilt boundary of Cu (fcc), 3.79 per nm²", "W at the Σ19 (331)[1-10] symmetric tilt boundary of Cu (fcc), 3.59 per nm²", "W at the Σ27 (115)[1-10] symmetric tilt boundary of Cu (fcc), 3.01 per nm²", "W at the Σ3 (111)[1-10] symmetric tilt boundary of Cu (fcc), 3.01 per nm²", "W at the Σ3 (112)[1-10] symmetric tilt boundary of Cu (fcc), 3.19 per nm²", "W at the Σ5 (210)[001] symmetric tilt boundary of Cu (fcc), 3.5 per nm²", "W at the Σ5 (310)[001] symmetric tilt boundary of Cu (fcc), 2.47 per nm²", "W at the Σ7 (321)[-111] symmetric tilt boundary of Cu (fcc), 4.18 per nm²", "W at the Σ9 (221)[1-10] symmetric tilt boundary of Cu (fcc), 2.61 per nm²", "W at the (10-11)[1-210] symmetric tilt boundary of Ru (hcp), 2.53 per nm²", "W at the (10-12)[1-210] symmetric tilt boundary of Ru (hcp), 2.92 per nm²", "W at the (10-13)[1-210] symmetric tilt boundary of Ru (hcp), 2.25 per nm²", "W at the (11-21)[1-100] symmetric tilt boundary of Ru (hcp), 2.39 per nm²", "W at the (11-22)[1-100] symmetric tilt boundary of Ru (hcp), 4.23 per nm²", "W at the (11-23)[1-100] symmetric tilt boundary of Ru (hcp), 3.63 per nm²", "W at the (11-24)[1-100] symmetric tilt boundary of Ru (hcp), 3.1 per nm²", "W at the (20-21)[1-210] symmetric tilt boundary of Ru (hcp), 4.18 per nm²", "W at the (21-31) twin boundary of Ru (hcp), 3.21 per nm²", "W at the Σ11 (113)[1-10] symmetric tilt boundary of Mo (bcc), 3.04 per nm²", "W at the Σ11 (113)[1-10] symmetric tilt boundary of Rh (fcc), 2.78 per nm²", "W at the Σ11 (332)[1-10] symmetric tilt boundary of Mo (bcc), 4.3 per nm²", "W at the Σ13 (431)[-111] symmetric tilt boundary of Mo (bcc), 3.95 per nm²", "W at the Σ13 (510)[001] symmetric tilt boundary of Mo (bcc), 3.95 per nm²", "W at the Σ17 (530)[001] symmetric tilt boundary of Mo (bcc), 3.46 per nm²", "W at the Σ19 (116)[1-10] symmetric tilt boundary of Mo (bcc), 3.27 per nm²", "W at the Σ3 (110) twist boundary of Mo (bcc), 2.37 per nm²", "W at the Σ3 (111)[1-10] symmetric tilt boundary of Mo (bcc), 2.91 per nm²", "W at the Σ3 (111)[1-10] symmetric tilt boundary of Rh (fcc), 3.2 per nm²", "W at the Σ3 (112)[1-10] symmetric tilt boundary of Mo (bcc), 2.74 per nm²", "W at the Σ3 (112)[1-10] symmetric tilt boundary of Rh (fcc), 2.83 per nm²", "W at the Σ5 (001) twist boundary of Mo (bcc), 2.01 per nm²", "W at the Σ5 (001) twist boundary of Rh (fcc), 2.77 per nm²", "W at the Σ5 (210)[001] symmetric tilt boundary of Mo (bcc), 1.13 per nm²", "W at the Σ5 (210)[001] symmetric tilt boundary of Rh (fcc), 3.1 per nm²", "W at the Σ5 (310)[001] symmetric tilt boundary of Mo (bcc), 3.19 per nm²", "W at the Σ5 (310)[001] symmetric tilt boundary of Rh (fcc), 4.38 per nm²", "W at the Σ7 (0001) twist boundary of Ru (hcp), 2.26 per nm²", "W at the Σ7 (21-30)[0001] symmetric tilt boundary of Ru (hcp), 3.28 per nm²", "W at the Σ7 (321)[-111] symmetric tilt boundary of Mo (bcc), 2.69 per nm²", "W at the Σ7 (321)[-111] symmetric tilt boundary of Rh (fcc), 3.7 per nm²", "W at the Σ9 (114)[1-10] symmetric tilt boundary of Mo (bcc), 2.37 per nm²", "W at the Σ9 (114)[1-10] symmetric tilt boundary of Rh (fcc), 3.26 per nm²", "W at the Σ9 (221)[1-10] symmetric tilt boundary of Mo (bcc), 3.36 per nm²", "W at the Σ9 (221)[1-10] symmetric tilt boundary of Rh (fcc), 2.31 per nm²", "W in place of Al at the (101)[010] symmetric tilt boundary of CuAl2 (θ phase), 4.34 per nm²", "W in place of Al at the (112)[1-10] symmetric tilt boundary of CuAl2 (θ phase), 1.21 per nm²", "W in place of Al at the (211) twin boundary of CuAl2 (θ phase), 2.71 per nm²", "W in place of Al at the Σ11 (113)[1-10] symmetric tilt boundary of Al3Sc (L12), 1.81 per nm²", "W in place of Al at the Σ3 (111)[1-10] symmetric tilt boundary of NiAl (CsCl type), 3.52 per nm²", "W in place of Al at the Σ3 (111)[1-10] symmetric tilt boundary of RuAl (CsCl type), 3.24 per nm²", "W in place of Al at the Σ3 (112)[1-10] symmetric tilt boundary of Al3Sc (L12), 1.22 per nm²", "W in place of Al at the Σ3 (112)[1-10] symmetric tilt boundary of NiAl (CsCl type), 2.49 per nm²", "W in place of Al at the Σ3 (112)[1-10] symmetric tilt boundary of RuAl (CsCl type), 2.29 per nm²", "W in place of Al at the Σ5 (210)[001] symmetric tilt boundary of Al3Sc (L12), 2.68 per nm²", "W in place of Al at the Σ5 (210)[001] symmetric tilt boundary of NiAl (CsCl type), 2.73 per nm²", "W in place of Al at the Σ5 (210)[001] symmetric tilt boundary of RuAl (CsCl type), 2.51 per nm²", "W in place of Al at the Σ5 (310)[001] symmetric tilt boundary of Al3Sc (L12), 1.89 per nm²", "W in place of Al at the Σ5 (310)[001] symmetric tilt boundary of CuAl2 (θ phase), 2.2 per nm²", "W in place of Al at the Σ5 (310)[001] symmetric tilt boundary of NiAl (CsCl type), 3.86 per nm²", "W in place of Al at the Σ5 (310)[001] symmetric tilt boundary of RuAl (CsCl type), 3.55 per nm²", "W in place of Al at the Σ7 (321)[-111] symmetric tilt boundary of NiAl (CsCl type), 3.26 per nm²", "W in place of Al at the Σ7 (321)[-111] symmetric tilt boundary of RuAl (CsCl type), 3.0 per nm²", "W in place of Al at the Σ9 (221)[1-10] symmetric tilt boundary of NiAl (CsCl type), 4.06 per nm²", "W in place of Al at the Σ9 (221)[1-10] symmetric tilt boundary of RuAl (CsCl type), 3.75 per nm²", "W in place of Co at the Σ11 (113)[1-10] symmetric tilt boundary of CoSi2 (fluorite), 2.13 per nm²", "W in place of Co at the Σ3 (112)[1-10] symmetric tilt boundary of CoSi2 (fluorite), 2.89 per nm²", "W in place of Co at the Σ5 (310)[001] symmetric tilt boundary of CoSi2 (fluorite), 1.12 per nm²", "W in place of Cu at the (101)[010] symmetric tilt boundary of CuAl2 (θ phase), 4.34 per nm²", "W in place of Cu at the (112)[1-10] symmetric tilt boundary of CuAl2 (θ phase), 1.21 per nm²", "W in place of Cu at the (211) twin boundary of CuAl2 (θ phase), 2.71 per nm²", "W in place of Cu at the Σ5 (310)[001] symmetric tilt boundary of CuAl2 (θ phase), 2.2 per nm²", "W in place of Mo at the (112)[1-10] symmetric tilt boundary of MoSi2 (C11b), 2.44 per nm²", "W in place of Ni at the (011) twin boundary of NiSi (MnP type), 3.01 per nm²", "W in place of Ni at the (101) twin boundary of NiSi (MnP type), 1.98 per nm²", "W in place of Ni at the (110) twin boundary of NiSi (MnP type), 2.94 per nm²", "W in place of Ni at the Σ3 (111)[1-10] symmetric tilt boundary of NiAl (CsCl type), 3.52 per nm²", "W in place of Ni at the Σ3 (112)[1-10] symmetric tilt boundary of NiAl (CsCl type), 2.49 per nm²", "W in place of Ni at the Σ5 (210)[001] symmetric tilt boundary of NiAl (CsCl type), 2.73 per nm²", "W in place of Ni at the Σ5 (310)[001] symmetric tilt boundary of NiAl (CsCl type), 3.86 per nm²", "W in place of Ni at the Σ9 (221)[1-10] symmetric tilt boundary of NiAl (CsCl type), 4.06 per nm²", "W in place of Ru at the Σ3 (111)[1-10] symmetric tilt boundary of RuAl (CsCl type), 3.24 per nm²", "W in place of Ru at the Σ3 (112)[1-10] symmetric tilt boundary of RuAl (CsCl type), 2.29 per nm²", "W in place of Ru at the Σ5 (210)[001] symmetric tilt boundary of RuAl (CsCl type), 2.51 per nm²", "W in place of Ru at the Σ5 (310)[001] symmetric tilt boundary of RuAl (CsCl type), 3.55 per nm²", "W in place of Ru at the Σ7 (321)[-111] symmetric tilt boundary of RuAl (CsCl type), 3.0 per nm²", "W in place of Ru at the Σ9 (221)[1-10] symmetric tilt boundary of RuAl (CsCl type), 3.75 per nm²", "W in place of Sc at the Σ11 (113)[1-10] symmetric tilt boundary of Al3Sc (L12), 1.81 per nm²", "W in place of Sc at the Σ3 (112)[1-10] symmetric tilt boundary of Al3Sc (L12), 1.22 per nm²", "W in place of Sc at the Σ5 (210)[001] symmetric tilt boundary of Al3Sc (L12), 2.68 per nm²", "W in place of Sc at the Σ5 (310)[001] symmetric tilt boundary of Al3Sc (L12), 1.89 per nm²", "W in place of Si at the (011) twin boundary of NiSi (MnP type), 3.01 per nm²", "W in place of Si at the (011) twin boundary of TiSi2 (C54), 3.53 per nm²", "W in place of Si at the (101) twin boundary of NiSi (MnP type), 1.98 per nm²", "W in place of Si at the (110) twin boundary of NiSi (MnP type), 2.94 per nm²", "W in place of Si at the (112)[1-10] symmetric tilt boundary of MoSi2 (C11b), 1.22 per nm²", "W in place of Si at the (113) twin boundary of TiSi2 (C54), 2.79 per nm²", "W in place of Si at the (131) twin boundary of TiSi2 (C54), 2.74 per nm²", "W in place of Si at the Σ11 (113)[1-10] symmetric tilt boundary of CoSi2 (fluorite), 2.13 per nm²", "W in place of Si at the Σ5 (310)[001] symmetric tilt boundary of CoSi2 (fluorite), 1.12 per nm²", "W in place of Si at the Σ9 (221)[1-10] symmetric tilt boundary of CoSi2 (fluorite), 2.36 per nm²", "W in place of Ti at the (011) twin boundary of TiSi2 (C54), 3.53 per nm²", "W in place of Ti at the (113) twin boundary of TiSi2 (C54), 2.79 per nm²", "W in place of Ti at the (131) twin boundary of TiSi2 (C54), 2.74 per nm²"], "about": "Landauer transmission from plane-wave DFT, in r²SCAN, PBEsol and LAK (the meta-GGA of Lebeda, Aschebrock and Kümmel), across one flat, ordered boundary that r²SCAN relaxed from potentials' proposals. The resistance leaves out the perfect crystals' ballistic one. We found no usable measurement of what a known amount of an impurity adds to a boundary's resistance. On elemental metals' clean boundaries this method missed its lab check, as in earlier studies, since real polycrystals resisted up to several times as much. The guests are an ordered array, relaxed from the lowest site that a dilute search found."}, {"for": ["W at the Σ11 (113)[1-10] symmetric tilt boundary of Ir (fcc), 2.72 per nm²", "W at the Σ3 (111)[1-10] symmetric tilt boundary of Ir (fcc), 3.12 per nm²", "W at the Σ3 (112)[1-10] symmetric tilt boundary of Ir (fcc), 2.76 per nm²", "W at the Σ5 (001) twist boundary of Ir (fcc), 2.71 per nm²", "W at the Σ5 (210)[001] symmetric tilt boundary of Ir (fcc), 3.03 per nm²", "W at the Σ5 (310)[001] symmetric tilt boundary of Ir (fcc), 4.28 per nm²", "W at the Σ7 (321)[-111] symmetric tilt boundary of Ir (fcc), 3.62 per nm²", "W at the Σ9 (114)[1-10] symmetric tilt boundary of Ir (fcc), 3.19 per nm²", "W at the Σ9 (221)[1-10] symmetric tilt boundary of Ir (fcc), 2.25 per nm²"], "about": "Landauer transmission from plane-wave DFT, in r²SCAN, PBEsol, LAK (the meta-GGA of Lebeda, Aschebrock and Kümmel) and PBEsol+SOC (with spin–orbit coupling), across one flat, ordered boundary that r²SCAN relaxed from potentials' proposals. The resistance leaves out the perfect crystals' ballistic one. We found no usable measurement of what a known amount of an impurity adds to a boundary's resistance. On elemental metals' clean boundaries this method missed its lab check, as in earlier studies, since real polycrystals resisted up to several times as much. The guests are an ordered array, relaxed from the lowest site that a dilute search found."}], "members": [{"member": "W at the Σ11 (113)[1-10] symmetric tilt boundary of Cu (fcc), 3.14 per nm²", "note": "The clean boundary has 0.065 fΩ m² in r²SCAN. In r²SCAN and PBEsol and LAK this cell or the clean one lacks the second, refined self-consistent run, so their difference is less sure.", "r²SCAN": 1538.0, "PBEsol": 1523.0, "LAK": 1519.0}, {"member": "W at the Σ11 (332)[1-10] symmetric tilt boundary of Cu (fcc), 3.34 per nm²", "note": "The clean boundary has 0.183 fΩ m² in r²SCAN. In r²SCAN and PBEsol and LAK this cell or the clean one lacks the second, refined self-consistent run, so their difference is less sure.", "r²SCAN": 215.0, "PBEsol": 217.0, "LAK": 210.0}, {"member": "W at the Σ13 (431)[-111] symmetric tilt boundary of Cu (fcc), 3.07 per nm²", "note": "The clean boundary has 0.141 fΩ m² in r²SCAN. In r²SCAN and PBEsol and LAK this cell or the clean one lacks the second, refined self-consistent run, so their difference is less sure.", "r²SCAN": 591.0, "PBEsol": 590.0, "LAK": 566.0}, {"member": "W at the Σ17 (410)[001] symmetric tilt boundary of Cu (fcc), 3.79 per nm²", "note": "The clean boundary has 0.129 fΩ m² in r²SCAN. In r²SCAN and PBEsol and LAK this cell or the clean one lacks the second, refined self-consistent run, so their difference is less sure.", "r²SCAN": 499.0, "PBEsol": 503.0, "LAK": 488.0}, {"member": "W at the Σ19 (331)[1-10] symmetric tilt boundary of Cu (fcc), 3.59 per nm²", "note": "The clean boundary has 0.255 fΩ m² in r²SCAN. In r²SCAN and PBEsol and LAK this cell or the clean one lacks the second, refined self-consistent run, so their difference is less sure.", "r²SCAN": 183.0, "PBEsol": 185.0, "LAK": 176.0}, {"member": "W at the Σ27 (115)[1-10] symmetric tilt boundary of Cu (fcc), 3.01 per nm²", "note": "The clean boundary has 0.121 fΩ m² in r²SCAN. The bicrystal in which it was searched was distorted even in its grains' middles, so thicker grains may have another form. In r²SCAN and PBEsol and LAK this cell or the clean one lacks the second, refined self-consistent run, so their difference is less sure.", "r²SCAN": 337.0, "PBEsol": 340.0, "LAK": 328.0}, {"member": "W at the Σ3 (111)[1-10] symmetric tilt boundary of Cu (fcc), 3.01 per nm²", "note": "The clean boundary has 0.0251 fΩ m² in r²SCAN. In r²SCAN the guest hardly binds to this boundary, if at all, so it wouldn't gather there. Its site lies 2.1 Å from the plane. In r²SCAN and PBEsol and LAK this cell or the clean one lacks the second, refined self-consistent run, so their difference is less sure.", "r²SCAN": 3786.0, "PBEsol": 3576.0, "LAK": 3773.0}, {"member": "W at the Σ3 (112)[1-10] symmetric tilt boundary of Cu (fcc), 3.19 per nm²", "note": "The clean boundary has 0.105 fΩ m² in r²SCAN. In r²SCAN and PBEsol and LAK this cell or the clean one lacks the second, refined self-consistent run, so their difference is less sure.", "r²SCAN": 974.0, "PBEsol": 979.0, "LAK": 939.0}, {"member": "W at the Σ5 (210)[001] symmetric tilt boundary of Cu (fcc), 3.5 per nm²", "note": "The clean boundary has 0.141 fΩ m² in r²SCAN. In r²SCAN and PBEsol and LAK this cell or the clean one lacks the second, refined self-consistent run, so their difference is less sure.", "r²SCAN": 446.0, "PBEsol": 449.0, "LAK": 435.0}, {"member": "W at the Σ5 (310)[001] symmetric tilt boundary of Cu (fcc), 2.47 per nm²", "note": "The clean boundary has 0.153 fΩ m² in r²SCAN. In r²SCAN and PBEsol and LAK this cell or the clean one lacks the second, refined self-consistent run, so their difference is less sure.", "r²SCAN": 320.0, "PBEsol": 320.0, "LAK": 312.0}, {"member": "W at the Σ7 (321)[-111] symmetric tilt boundary of Cu (fcc), 4.18 per nm²", "note": "The clean boundary has 0.157 fΩ m² in r²SCAN. In r²SCAN and PBEsol and LAK this cell or the clean one lacks the second, refined self-consistent run, so their difference is less sure.", "r²SCAN": 496.0, "PBEsol": 492.0, "LAK": 478.0}, {"member": "W at the Σ9 (221)[1-10] symmetric tilt boundary of Cu (fcc), 2.61 per nm²", "note": "The clean boundary has 0.25 fΩ m² in r²SCAN. In r²SCAN and PBEsol and LAK this cell or the clean one lacks the second, refined self-consistent run, so their difference is less sure.", "r²SCAN": 415.0, "PBEsol": 419.0, "LAK": 415.0}, {"member": "W at the (10-11)[1-210] symmetric tilt boundary of Ru (hcp), 2.53 per nm²", "note": "The clean boundary has 0.284 fΩ m² in r²SCAN. In r²SCAN and PBEsol and LAK this cell or the clean one lacks the second, refined self-consistent run, so their difference is less sure.", "r²SCAN": 27.0, "PBEsol": 25.0, "LAK": 29.0}, {"member": "W at the (10-12)[1-210] symmetric tilt boundary of Ru (hcp), 2.92 per nm²", "note": "The clean boundary has 0.544 fΩ m² in r²SCAN. In r²SCAN and PBEsol and LAK this cell or the clean one lacks the second, refined self-consistent run, so their difference is less sure. In the transmission's longer slab r²SCAN leaves a force of 0.13 eV/Å on a relaxed atom.", "r²SCAN": 0.0, "PBEsol": -1.0, "LAK": 0.0}, {"member": "W at the (10-13)[1-210] symmetric tilt boundary of Ru (hcp), 2.25 per nm²", "note": "The clean boundary has 0.319 fΩ m² in r²SCAN. In r²SCAN and PBEsol and LAK this cell or the clean one lacks the second, refined self-consistent run, so their difference is less sure. In the transmission's longer slab r²SCAN leaves a force of 0.14 eV/Å on a relaxed atom.", "r²SCAN": 19.0, "PBEsol": 18.0, "LAK": 21.0}, {"member": "W at the (11-21)[1-100] symmetric tilt boundary of Ru (hcp), 2.39 per nm²", "note": "The clean boundary has 0.396 fΩ m² in r²SCAN. In r²SCAN and PBEsol and LAK this cell or the clean one lacks the second, refined self-consistent run, so their difference is less sure.", "r²SCAN": 14.0, "PBEsol": 13.0, "LAK": 16.0}, {"member": "W at the (11-22)[1-100] symmetric tilt boundary of Ru (hcp), 4.23 per nm²", "note": "The clean boundary has 0.392 fΩ m² in r²SCAN. In r²SCAN and PBEsol and LAK this cell or the clean one lacks the second, refined self-consistent run, so their difference is less sure.", "r²SCAN": 35.0, "PBEsol": 33.0, "LAK": 38.0}, {"member": "W at the (11-23)[1-100] symmetric tilt boundary of Ru (hcp), 3.63 per nm²", "note": "The clean boundary has 0.649 fΩ m² in r²SCAN. In r²SCAN and PBEsol and LAK this cell or the clean one lacks the second, refined self-consistent run, so their difference is less sure. In the transmission's longer slab r²SCAN leaves a force of 0.13 eV/Å on a relaxed atom.", "r²SCAN": 4.0, "PBEsol": 4.0, "LAK": 4.0}, {"member": "W at the (11-24)[1-100] symmetric tilt boundary of Ru (hcp), 3.1 per nm²", "note": "The clean boundary has 0.743 fΩ m² in r²SCAN. In r²SCAN and PBEsol and LAK this cell or the clean one lacks the second, refined self-consistent run, so their difference is less sure. In the transmission's longer slab r²SCAN leaves a force of 0.18 eV/Å on a relaxed atom.", "r²SCAN": 1.0, "PBEsol": 1.0, "LAK": 2.0}, {"member": "W at the (20-21)[1-210] symmetric tilt boundary of Ru (hcp), 4.18 per nm²", "note": "The clean boundary has 0.466 fΩ m² in r²SCAN. In r²SCAN and PBEsol and LAK this cell or the clean one lacks the second, refined self-consistent run, so their difference is less sure. In the transmission's longer slab r²SCAN leaves a force of 0.17 eV/Å on a relaxed atom.", "r²SCAN": 19.0, "PBEsol": 19.0, "LAK": 19.0}, {"member": "W at the (21-31) twin boundary of Ru (hcp), 3.21 per nm²", "note": "The clean boundary has 0.767 fΩ m² in r²SCAN. In r²SCAN and PBEsol and LAK this cell or the clean one lacks the second, refined self-consistent run, so their difference is less sure.", "r²SCAN": 10.0, "PBEsol": 9.0, "LAK": 11.0}, {"member": "W at the Σ11 (113)[1-10] symmetric tilt boundary of Ir (fcc), 2.72 per nm²", "note": "The clean boundary has 0.284 fΩ m² in r²SCAN. In r²SCAN and PBEsol and LAK and PBEsol+SOC this cell or the clean one lacks the second, refined self-consistent run, so their difference is less sure.", "r²SCAN": 46.0, "PBEsol": 44.0, "LAK": 47.0, "PBEsol+SOC": 40.0}, {"member": "W at the Σ11 (113)[1-10] symmetric tilt boundary of Mo (bcc), 3.04 per nm²", "note": "The clean boundary has 0.858 fΩ m² in r²SCAN. In r²SCAN the guest hardly binds to this boundary, if at all, so it wouldn't gather there. Its site lies 3.8 Å from the plane, inside a grain. In r²SCAN and PBEsol and LAK this cell or the clean one lacks the second, refined self-consistent run, so their difference is less sure. In the transmission's longer slab r²SCAN leaves a force of 0.15 eV/Å on a relaxed atom.", "r²SCAN": 2.0, "PBEsol": 2.0, "LAK": 2.0}, {"member": "W at the Σ11 (113)[1-10] symmetric tilt boundary of Rh (fcc), 2.78 per nm²", "note": "The clean boundary has 0.194 fΩ m² in r²SCAN. In r²SCAN the guest hardly binds to this boundary, if at all, so it wouldn't gather there. Its site lies 2.3 Å from the plane. In r²SCAN and PBEsol and LAK this cell or the clean one lacks the second, refined self-consistent run, so their difference is less sure.", "r²SCAN": 61.0, "PBEsol": 58.0, "LAK": 65.0}, {"member": "W at the Σ11 (332)[1-10] symmetric tilt boundary of Mo (bcc), 4.3 per nm²", "note": "The clean boundary has 0.914 fΩ m² in r²SCAN. In r²SCAN the guest hardly binds to this boundary, if at all, so it wouldn't gather there. Its site lies 3.8 Å from the plane, inside a grain. In r²SCAN and PBEsol and LAK this cell or the clean one lacks the second, refined self-consistent run, so their difference is less sure. In the transmission's longer slab r²SCAN leaves a force of 0.13 eV/Å on a relaxed atom.", "r²SCAN": 2.0, "PBEsol": 2.0, "LAK": 2.0}, {"member": "W at the Σ13 (431)[-111] symmetric tilt boundary of Mo (bcc), 3.95 per nm²", "note": "The clean boundary has 0.811 fΩ m² in r²SCAN. In r²SCAN the guest hardly binds to this boundary, if at all, so it wouldn't gather there. Its site lies 3.5 Å from the plane, inside a grain. In r²SCAN and PBEsol and LAK this cell or the clean one lacks the second, refined self-consistent run, so their difference is less sure. In the transmission's longer slab r²SCAN leaves a force of 0.11 eV/Å on a relaxed atom.", "r²SCAN": 1.0, "PBEsol": 1.0, "LAK": 2.0}, {"member": "W at the Σ13 (510)[001] symmetric tilt boundary of Mo (bcc), 3.95 per nm²", "note": "The clean boundary has 0.588 fΩ m² in r²SCAN. In r²SCAN the guest hardly binds to this boundary, if at all, so it wouldn't gather there. Its site lies 1.6 Å from the plane. In r²SCAN and PBEsol and LAK this cell or the clean one lacks the second, refined self-consistent run, so their difference is less sure.", "r²SCAN": 4.0, "PBEsol": 4.0, "LAK": 4.0}, {"member": "W at the Σ17 (530)[001] symmetric tilt boundary of Mo (bcc), 3.46 per nm²", "note": "The clean boundary has 0.861 fΩ m² in r²SCAN. In r²SCAN the guest hardly binds to this boundary, if at all, so it wouldn't gather there. Its site lies 3.0 Å from the plane, inside a grain. In r²SCAN and PBEsol and LAK this cell or the clean one lacks the second, refined self-consistent run, so their difference is less sure.", "r²SCAN": 0.0, "PBEsol": 0.0, "LAK": 0.0}, {"member": "W at the Σ19 (116)[1-10] symmetric tilt boundary of Mo (bcc), 3.27 per nm²", "note": "The clean boundary has 0.851 fΩ m² in r²SCAN. In r²SCAN the guest hardly binds to this boundary, if at all, so it wouldn't gather there. Its site lies 3.8 Å from the plane, inside a grain. In r²SCAN and PBEsol and LAK this cell or the clean one lacks the second, refined self-consistent run, so their difference is less sure.", "r²SCAN": 1.0, "PBEsol": 1.0, "LAK": 2.0}, {"member": "W at the Σ3 (110) twist boundary of Mo (bcc), 2.37 per nm²", "note": "The clean boundary has 0.76 fΩ m² in r²SCAN. In r²SCAN the guest hardly binds to this boundary, if at all, so it wouldn't gather there. Its site lies 3.4 Å from the plane, inside a grain. In r²SCAN and PBEsol and LAK this cell or the clean one lacks the second, refined self-consistent run, so their difference is less sure.", "r²SCAN": 1.0, "PBEsol": 1.0, "LAK": 1.0}, {"member": "W at the Σ3 (111)[1-10] symmetric tilt boundary of Ir (fcc), 3.12 per nm²", "note": "The clean boundary has 0.0979 fΩ m² in r²SCAN. In r²SCAN and PBEsol and LAK and PBEsol+SOC this cell or the clean one lacks the second, refined self-consistent run, so their difference is less sure.", "r²SCAN": 193.0, "PBEsol": 185.0, "LAK": 203.0, "PBEsol+SOC": 135.0}, {"member": "W at the Σ3 (111)[1-10] symmetric tilt boundary of Mo (bcc), 2.91 per nm²", "note": "The clean boundary has 0.787 fΩ m² in r²SCAN. In r²SCAN the guest hardly binds to this boundary, if at all, so it wouldn't gather there. Its site lies 2.8 Å from the plane, inside a grain. In r²SCAN and PBEsol and LAK this cell or the clean one lacks the second, refined self-consistent run, so their difference is less sure.", "r²SCAN": 1.0, "PBEsol": 2.0, "LAK": 2.0}, {"member": "W at the Σ3 (111)[1-10] symmetric tilt boundary of Rh (fcc), 3.2 per nm²", "note": "The clean boundary has 0.0737 fΩ m² in r²SCAN. In r²SCAN and PBEsol and LAK this cell or the clean one lacks the second, refined self-consistent run, so their difference is less sure.", "r²SCAN": 198.0, "PBEsol": 183.0, "LAK": 227.0}, {"member": "W at the Σ3 (112)[1-10] symmetric tilt boundary of Ir (fcc), 2.76 per nm²", "note": "The clean boundary has 0.575 fΩ m² in r²SCAN. In r²SCAN and PBEsol and LAK and PBEsol+SOC this cell or the clean one lacks the second, refined self-consistent run, so their difference is less sure. In the transmission's longer slab r²SCAN leaves a force of 0.13 eV/Å on a relaxed atom.", "r²SCAN": 18.0, "PBEsol": 19.0, "LAK": 18.0, "PBEsol+SOC": 20.0}, {"member": "W at the Σ3 (112)[1-10] symmetric tilt boundary of Mo (bcc), 2.74 per nm²", "note": "The clean boundary has 0.66 fΩ m² in r²SCAN. In r²SCAN the guest hardly binds to this boundary, if at all, so it wouldn't gather there. Its site lies 0.0 Å from the plane. In r²SCAN and PBEsol and LAK this cell or the clean one lacks the second, refined self-consistent run, so their difference is less sure. In the transmission's longer slab r²SCAN leaves a force of 0.11 eV/Å on a relaxed atom.", "r²SCAN": 2.0, "PBEsol": 1.0, "LAK": 2.0}, {"member": "W at the Σ3 (112)[1-10] symmetric tilt boundary of Rh (fcc), 2.83 per nm²", "note": "The clean boundary has 0.368 fΩ m² in r²SCAN. In r²SCAN and PBEsol and LAK this cell or the clean one lacks the second, refined self-consistent run, so their difference is less sure. In the transmission's longer slab r²SCAN leaves a force of 0.11 eV/Å on a relaxed atom.", "r²SCAN": 25.0, "PBEsol": 23.0, "LAK": 28.0}, {"member": "W at the Σ5 (001) twist boundary of Ir (fcc), 2.71 per nm²", "note": "The clean boundary has 0.604 fΩ m² in r²SCAN. In r²SCAN and PBEsol and LAK and PBEsol+SOC this cell or the clean one lacks the second, refined self-consistent run, so their difference is less sure.", "r²SCAN": 21.0, "PBEsol": 20.0, "LAK": 22.0, "PBEsol+SOC": 20.0}, {"member": "W at the Σ5 (001) twist boundary of Mo (bcc), 2.01 per nm²", "note": "The clean boundary has 1.12 fΩ m² in r²SCAN. In r²SCAN the guest hardly binds to this boundary, if at all, so it wouldn't gather there. Its site lies 3.4 Å from the plane, inside a grain. In r²SCAN and PBEsol and LAK this cell or the clean one lacks the second, refined self-consistent run, so their difference is less sure. In the transmission's longer slab r²SCAN leaves a force of 0.11 eV/Å on a relaxed atom.", "r²SCAN": 2.0, "PBEsol": 2.0, "LAK": 2.0}, {"member": "W at the Σ5 (001) twist boundary of Rh (fcc), 2.77 per nm²", "note": "The clean boundary has 0.398 fΩ m² in r²SCAN. From its start at the searched site the grains slid by 0.7 Å, and neighbours' distances changed by up to 0.6 Å. So the boundary has changed its form, and the added resistance includes that. In r²SCAN and PBEsol and LAK this cell or the clean one lacks the second, refined self-consistent run, so their difference is less sure.", "r²SCAN": 24.0, "PBEsol": 22.0, "LAK": 26.0}, {"member": "W at the Σ5 (210)[001] symmetric tilt boundary of Ir (fcc), 3.03 per nm²", "note": "The clean boundary has 0.456 fΩ m² in r²SCAN. In r²SCAN and PBEsol and LAK and PBEsol+SOC this cell or the clean one lacks the second, refined self-consistent run, so their difference is less sure.", "r²SCAN": 45.0, "PBEsol": 44.0, "LAK": 44.0, "PBEsol+SOC": 40.0}, {"member": "W at the Σ5 (210)[001] symmetric tilt boundary of Mo (bcc), 1.13 per nm²", "note": "The clean boundary has 0.946 fΩ m² in r²SCAN. In r²SCAN the guest hardly binds to this boundary, if at all, so it wouldn't gather there. Its site lies 3.6 Å from the plane, inside a grain. In r²SCAN and PBEsol and LAK this cell or the clean one lacks the second, refined self-consistent run, so their difference is less sure.", "r²SCAN": 1.0, "PBEsol": 0.0, "LAK": 1.0}, {"member": "W at the Σ5 (210)[001] symmetric tilt boundary of Rh (fcc), 3.1 per nm²", "note": "The clean boundary has 0.309 fΩ m² in r²SCAN. In r²SCAN and PBEsol and LAK this cell or the clean one lacks the second, refined self-consistent run, so their difference is less sure. In the transmission's longer slab r²SCAN leaves a force of 0.12 eV/Å on a relaxed atom.", "r²SCAN": 50.0, "PBEsol": 48.0, "LAK": 52.0}, {"member": "W at the Σ5 (310)[001] symmetric tilt boundary of Ir (fcc), 4.28 per nm²", "note": "The clean boundary has 0.789 fΩ m² in r²SCAN. In r²SCAN and PBEsol and LAK and PBEsol+SOC this cell or the clean one lacks the second, refined self-consistent run, so their difference is less sure. In the transmission's longer slab r²SCAN leaves a force of 0.11 eV/Å on a relaxed atom.", "r²SCAN": 23.0, "PBEsol": 22.0, "LAK": 24.0, "PBEsol+SOC": 23.0}, {"member": "W at the Σ5 (310)[001] symmetric tilt boundary of Mo (bcc), 3.19 per nm²", "note": "The clean boundary has 0.668 fΩ m² in r²SCAN. In r²SCAN the guest hardly binds to this boundary, if at all, so it wouldn't gather there. Its site lies 3.1 Å from the plane, inside a grain. In r²SCAN and PBEsol and LAK this cell or the clean one lacks the second, refined self-consistent run, so their difference is less sure.", "r²SCAN": 2.0, "PBEsol": 2.0, "LAK": 3.0}, {"member": "W at the Σ5 (310)[001] symmetric tilt boundary of Rh (fcc), 4.38 per nm²", "note": "The clean boundary has 0.525 fΩ m² in r²SCAN. In r²SCAN and PBEsol and LAK this cell or the clean one lacks the second, refined self-consistent run, so their difference is less sure. In the transmission's longer slab r²SCAN leaves a force of 0.12 eV/Å on a relaxed atom.", "r²SCAN": 27.0, "PBEsol": 25.0, "LAK": 29.0}, {"member": "W at the Σ7 (0001) twist boundary of Ru (hcp), 2.26 per nm²", "note": "The clean boundary has 0.627 fΩ m² in r²SCAN. In r²SCAN and PBEsol and LAK this cell or the clean one lacks the second, refined self-consistent run, so their difference is less sure.", "r²SCAN": 10.0, "PBEsol": 9.0, "LAK": 11.0}, {"member": "W at the Σ7 (21-30)[0001] symmetric tilt boundary of Ru (hcp), 3.28 per nm²", "note": "The clean boundary has 0.576 fΩ m² in r²SCAN. In r²SCAN and PBEsol and LAK this cell or the clean one lacks the second, refined self-consistent run, so their difference is less sure.", "r²SCAN": 21.0, "PBEsol": 20.0, "LAK": 23.0}, {"member": "W at the Σ7 (321)[-111] symmetric tilt boundary of Ir (fcc), 3.62 per nm²", "note": "The clean boundary has 0.755 fΩ m² in r²SCAN. In r²SCAN the guest hardly binds to this boundary, if at all, so it wouldn't gather there. Its site lies 2.9 Å from the plane, inside a grain. In r²SCAN and PBEsol and LAK and PBEsol+SOC this cell or the clean one lacks the second, refined self-consistent run, so their difference is less sure.", "r²SCAN": 27.0, "PBEsol": 27.0, "LAK": 26.0, "PBEsol+SOC": 29.0}, {"member": "W at the Σ7 (321)[-111] symmetric tilt boundary of Mo (bcc), 2.69 per nm²", "note": "The clean boundary has 0.767 fΩ m² in r²SCAN. In r²SCAN the guest hardly binds to this boundary, if at all, so it wouldn't gather there. Its site lies 3.3 Å from the plane, inside a grain. In r²SCAN and PBEsol and LAK this cell or the clean one lacks the second, refined self-consistent run, so their difference is less sure. In the transmission's longer slab r²SCAN leaves a force of 0.12 eV/Å on a relaxed atom.", "r²SCAN": 3.0, "PBEsol": 3.0, "LAK": 4.0}, {"member": "W at the Σ7 (321)[-111] symmetric tilt boundary of Rh (fcc), 3.7 per nm²", "note": "The clean boundary has 0.503 fΩ m² in r²SCAN. In r²SCAN the guest hardly binds to this boundary, if at all, so it wouldn't gather there. Its site lies 2.9 Å from the plane, inside a grain. In r²SCAN and PBEsol and LAK this cell or the clean one lacks the second, refined self-consistent run, so their difference is less sure.", "r²SCAN": 34.0, "PBEsol": 34.0, "LAK": 35.0}, {"member": "W at the Σ9 (114)[1-10] symmetric tilt boundary of Ir (fcc), 3.19 per nm²", "note": "The clean boundary has 0.55 fΩ m² in r²SCAN. Few or none of the search's random starts led straight to this form, so a lower one may well exist. In r²SCAN and PBEsol and LAK and PBEsol+SOC this cell or the clean one lacks the second, refined self-consistent run, so their difference is less sure.", "r²SCAN": 30.0, "PBEsol": 31.0, "LAK": 31.0, "PBEsol+SOC": 28.0}, {"member": "W at the Σ9 (114)[1-10] symmetric tilt boundary of Mo (bcc), 2.37 per nm²", "note": "The clean boundary has 0.891 fΩ m² in r²SCAN. In r²SCAN the guest hardly binds to this boundary, if at all, so it wouldn't gather there. Its site lies 2.9 Å from the plane, inside a grain. In r²SCAN and PBEsol and LAK this cell or the clean one lacks the second, refined self-consistent run, so their difference is less sure.", "r²SCAN": 2.0, "PBEsol": 2.0, "LAK": 2.0}, {"member": "W at the Σ9 (114)[1-10] symmetric tilt boundary of Rh (fcc), 3.26 per nm²", "note": "The clean boundary has 0.41 fΩ m² in r²SCAN. In r²SCAN and PBEsol and LAK this cell or the clean one lacks the second, refined self-consistent run, so their difference is less sure.", "r²SCAN": 25.0, "PBEsol": 24.0, "LAK": 26.0}, {"member": "W at the Σ9 (221)[1-10] symmetric tilt boundary of Ir (fcc), 2.25 per nm²", "note": "The clean boundary has 0.634 fΩ m² in r²SCAN. In r²SCAN and PBEsol and LAK and PBEsol+SOC this cell or the clean one lacks the second, refined self-consistent run, so their difference is less sure.", "r²SCAN": 19.0, "PBEsol": 19.0, "LAK": 20.0, "PBEsol+SOC": 17.0}, {"member": "W at the Σ9 (221)[1-10] symmetric tilt boundary of Mo (bcc), 3.36 per nm²", "note": "The clean boundary has 0.894 fΩ m² in r²SCAN. In r²SCAN the guest hardly binds to this boundary, if at all, so it wouldn't gather there. Its site lies 3.8 Å from the plane, inside a grain. In r²SCAN and PBEsol and LAK this cell or the clean one lacks the second, refined self-consistent run, so their difference is less sure. In the transmission's longer slab r²SCAN leaves a force of 0.11 eV/Å on a relaxed atom.", "r²SCAN": 0.0, "PBEsol": 0.0, "LAK": 0.0}, {"member": "W at the Σ9 (221)[1-10] symmetric tilt boundary of Rh (fcc), 2.31 per nm²", "note": "The clean boundary has 0.404 fΩ m² in r²SCAN. In r²SCAN and PBEsol and LAK this cell or the clean one lacks the second, refined self-consistent run, so their difference is less sure.", "r²SCAN": 26.0, "PBEsol": 25.0, "LAK": 27.0}, {"member": "W in place of Al at the (101)[010] symmetric tilt boundary of CuAl2 (θ phase), 4.34 per nm²", "note": "The clean boundary has 0.669 fΩ m² in r²SCAN. In r²SCAN and PBEsol and LAK this cell or the clean one lacks the second, refined self-consistent run, so their difference is less sure.", "r²SCAN": 164.0, "PBEsol": 167.0, "LAK": 164.0}, {"member": "W in place of Al at the (112)[1-10] symmetric tilt boundary of CuAl2 (θ phase), 1.21 per nm²", "note": "The clean boundary has 0.588 fΩ m² in r²SCAN. Its disturbed atoms lie in separate layers, or spread over more than 9 Å, so it may include a fault beside the named boundary, and its values are those of the whole. Few or none of the search's random starts led straight to this form, so a lower one may well exist. In r²SCAN and PBEsol and LAK this cell or the clean one lacks the second, refined self-consistent run, so their difference is less sure. In the transmission's longer slab r²SCAN leaves a force of 0.12 eV/Å on a relaxed atom.", "r²SCAN": 53.0, "PBEsol": 58.0, "LAK": 53.0}, {"member": "W in place of Al at the (211) twin boundary of CuAl2 (θ phase), 2.71 per nm²", "note": "The clean boundary has 0.914 fΩ m² in r²SCAN. Its disturbed atoms lie in separate layers, or spread over more than 9 Å, so it may include a fault beside the named boundary, and its values are those of the whole. In r²SCAN and PBEsol and LAK this cell or the clean one lacks the second, refined self-consistent run, so their difference is less sure.", "r²SCAN": 38.0, "PBEsol": 38.0, "LAK": 35.0}, {"member": "W in place of Al at the Σ11 (113)[1-10] symmetric tilt boundary of Al3Sc (L12), 1.81 per nm²", "note": "The clean boundary has 1.74 fΩ m² in r²SCAN. In r²SCAN and PBEsol and LAK this cell or the clean one lacks the second, refined self-consistent run, so their difference is less sure.", "r²SCAN": -8.0, "PBEsol": -8.0, "LAK": -8.0}, {"member": "W in place of Al at the Σ3 (111)[1-10] symmetric tilt boundary of NiAl (CsCl type), 3.52 per nm²", "note": "The clean boundary has 0.7 fΩ m² in r²SCAN. In r²SCAN and PBEsol and LAK this cell or the clean one lacks the second, refined self-consistent run, so their difference is less sure.", "r²SCAN": 78.0, "PBEsol": 79.0, "LAK": 82.0}, {"member": "W in place of Al at the Σ3 (111)[1-10] symmetric tilt boundary of RuAl (CsCl type), 3.24 per nm²", "note": "The clean boundary has 1.5 fΩ m² in r²SCAN. In r²SCAN the guest hardly binds to this boundary, if at all, so it wouldn't gather there. Its site lies 2.0 Å from the plane. The methods differ by more than twofold on what the guest adds, so its size is unsettled. In r²SCAN and PBEsol and LAK this cell or the clean one lacks the second, refined self-consistent run, so their difference is less sure.", "r²SCAN": 4.0, "PBEsol": -1.0, "LAK": 7.0}, {"member": "W in place of Al at the Σ3 (112)[1-10] symmetric tilt boundary of Al3Sc (L12), 1.22 per nm²", "note": "The clean boundary has 1.78 fΩ m² in r²SCAN. In r²SCAN and PBEsol and LAK this cell or the clean one lacks the second, refined self-consistent run, so their difference is less sure. In the transmission's longer slab r²SCAN leaves a force of 0.10 eV/Å on a relaxed atom.", "r²SCAN": 1.0, "PBEsol": 2.0, "LAK": 2.0}, {"member": "W in place of Al at the Σ3 (112)[1-10] symmetric tilt boundary of NiAl (CsCl type), 2.49 per nm²", "note": "The clean boundary has 0.291 fΩ m² in r²SCAN. In r²SCAN and PBEsol and LAK this cell or the clean one lacks the second, refined self-consistent run, so their difference is less sure.", "r²SCAN": 181.0, "PBEsol": 194.0, "LAK": 165.0}, {"member": "W in place of Al at the Σ3 (112)[1-10] symmetric tilt boundary of RuAl (CsCl type), 2.29 per nm²", "note": "The clean boundary has 0.655 fΩ m² in r²SCAN. In r²SCAN and PBEsol and LAK this cell or the clean one lacks the second, refined self-consistent run, so their difference is less sure.", "r²SCAN": 23.0, "PBEsol": 25.0, "LAK": 20.0}, {"member": "W in place of Al at the Σ5 (210)[001] symmetric tilt boundary of Al3Sc (L12), 2.68 per nm²", "note": "The clean boundary has 1.54 fΩ m² in r²SCAN. In r²SCAN and PBEsol and LAK this cell or the clean one lacks the second, refined self-consistent run, so their difference is less sure.", "r²SCAN": 86.0, "PBEsol": 86.0, "LAK": 86.0}, {"member": "W in place of Al at the Σ5 (210)[001] symmetric tilt boundary of NiAl (CsCl type), 2.73 per nm²", "note": "The clean boundary has 0.817 fΩ m² in r²SCAN. In r²SCAN and PBEsol and LAK this cell or the clean one lacks the second, refined self-consistent run, so their difference is less sure.", "r²SCAN": 55.0, "PBEsol": 55.0, "LAK": 55.0}, {"member": "W in place of Al at the Σ5 (210)[001] symmetric tilt boundary of RuAl (CsCl type), 2.51 per nm²", "note": "The clean boundary has 1.81 fΩ m² in r²SCAN. In r²SCAN the guest hardly binds to this boundary, if at all, so it wouldn't gather there. Its site lies 2.0 Å from the plane. In r²SCAN and PBEsol and LAK this cell or the clean one lacks the second, refined self-consistent run, so their difference is less sure. In the transmission's longer slab r²SCAN leaves a force of 0.16 eV/Å on a relaxed atom.", "r²SCAN": 29.0, "PBEsol": 25.0, "LAK": 32.0}, {"member": "W in place of Al at the Σ5 (310)[001] symmetric tilt boundary of Al3Sc (L12), 1.89 per nm²", "note": "The clean boundary has 1.79 fΩ m² in r²SCAN. In r²SCAN and PBEsol and LAK this cell or the clean one lacks the second, refined self-consistent run, so their difference is less sure.", "r²SCAN": -2.0, "PBEsol": -2.0, "LAK": -1.0}, {"member": "W in place of Al at the Σ5 (310)[001] symmetric tilt boundary of CuAl2 (θ phase), 2.2 per nm²", "note": "The clean boundary has 0.502 fΩ m² in r²SCAN. Its disturbed atoms lie in separate layers, or spread over more than 9 Å, so it may include a fault beside the named boundary, and its values are those of the whole. In r²SCAN and PBEsol and LAK this cell or the clean one lacks the second, refined self-consistent run, so their difference is less sure.", "r²SCAN": 95.0, "PBEsol": 105.0, "LAK": 89.0}, {"member": "W in place of Al at the Σ5 (310)[001] symmetric tilt boundary of NiAl (CsCl type), 3.86 per nm²", "note": "The clean boundary has 0.575 fΩ m² in r²SCAN. From its start at the searched site the grains slid by 0.5 Å, and neighbours' distances changed by up to 0.8 Å. So the boundary has changed its form, and the added resistance includes that. In r²SCAN and PBEsol and LAK this cell or the clean one lacks the second, refined self-consistent run, so their difference is less sure.", "r²SCAN": 61.0, "PBEsol": 63.0, "LAK": 59.0}, {"member": "W in place of Al at the Σ5 (310)[001] symmetric tilt boundary of RuAl (CsCl type), 3.55 per nm²", "note": "The clean boundary has 2.39 fΩ m² in r²SCAN. In r²SCAN the guest hardly binds to this boundary, if at all, so it wouldn't gather there. Its site lies 3.3 Å from the plane, inside a grain. In r²SCAN and PBEsol and LAK this cell or the clean one lacks the second, refined self-consistent run, so their difference is less sure. In the transmission's longer slab r²SCAN leaves a force of 0.11 eV/Å on a relaxed atom.", "r²SCAN": 7.0, "PBEsol": 10.0, "LAK": 6.0}, {"member": "W in place of Al at the Σ7 (321)[-111] symmetric tilt boundary of NiAl (CsCl type), 3.26 per nm²", "note": "The clean boundary has 0.739 fΩ m² in r²SCAN. In r²SCAN and PBEsol and LAK this cell or the clean one lacks the second, refined self-consistent run, so their difference is less sure.", "r²SCAN": 74.0, "PBEsol": 72.0, "LAK": 74.0}, {"member": "W in place of Al at the Σ7 (321)[-111] symmetric tilt boundary of RuAl (CsCl type), 3.0 per nm²", "note": "The clean boundary has 1.12 fΩ m² in r²SCAN. In r²SCAN the guest hardly binds to this boundary, if at all, so it wouldn't gather there. Its site lies 3.0 Å from the plane, inside a grain. In r²SCAN and PBEsol and LAK this cell or the clean one lacks the second, refined self-consistent run, so their difference is less sure.", "r²SCAN": 70.0, "PBEsol": 66.0, "LAK": 74.0}, {"member": "W in place of Al at the Σ9 (221)[1-10] symmetric tilt boundary of NiAl (CsCl type), 4.06 per nm²", "note": "The clean boundary has 1.11 fΩ m² in r²SCAN. Few or none of the search's random starts led straight to this form, so a lower one may well exist. In r²SCAN and PBEsol and LAK this cell or the clean one lacks the second, refined self-consistent run, so their difference is less sure.", "r²SCAN": 38.0, "PBEsol": 43.0, "LAK": 34.0}, {"member": "W in place of Al at the Σ9 (221)[1-10] symmetric tilt boundary of RuAl (CsCl type), 3.75 per nm²", "note": "The clean boundary has 0.85 fΩ m² in r²SCAN. In r²SCAN the guest hardly binds to this boundary, if at all, so it wouldn't gather there. Its site lies 1.7 Å from the plane. In r²SCAN and PBEsol and LAK this cell or the clean one lacks the second, refined self-consistent run, so their difference is less sure.", "r²SCAN": 58.0, "PBEsol": 55.0, "LAK": 60.0}, {"member": "W in place of Co at the Σ11 (113)[1-10] symmetric tilt boundary of CoSi2 (fluorite), 2.13 per nm²", "note": "The clean boundary has 1.99 fΩ m² in r²SCAN. In r²SCAN and PBEsol and LAK this cell or the clean one lacks the second, refined self-consistent run, so their difference is less sure.", "r²SCAN": -8.0, "PBEsol": -7.0, "LAK": -7.0}, {"member": "W in place of Co at the Σ3 (112)[1-10] symmetric tilt boundary of CoSi2 (fluorite), 2.89 per nm²", "note": "The clean boundary has 1.71 fΩ m² in r²SCAN. From its start at the searched site the grains slid by 0.6 Å, and neighbours' distances changed by up to 0.4 Å. So the boundary has changed its form, and the added resistance includes that. In r²SCAN and PBEsol and LAK this cell or the clean one lacks the second, refined self-consistent run, so their difference is less sure.", "r²SCAN": 65.0, "PBEsol": 69.0, "LAK": 60.0}, {"member": "W in place of Co at the Σ5 (310)[001] symmetric tilt boundary of CoSi2 (fluorite), 1.12 per nm²", "note": "The clean boundary has 2.35 fΩ m² in r²SCAN. Few or none of the search's random starts led straight to this form, so a lower one may well exist. The dilute search set a lower form aside, since the host changed in it or the guest left. In r²SCAN and PBEsol and LAK this cell or the clean one lacks the second, refined self-consistent run, so their difference is less sure.", "r²SCAN": 15.0, "PBEsol": 13.0, "LAK": 17.0}, {"member": "W in place of Cu at the (101)[010] symmetric tilt boundary of CuAl2 (θ phase), 4.34 per nm²", "note": "The clean boundary has 0.669 fΩ m² in r²SCAN. From its start at the searched site the grains slid by 0.0 Å, and neighbours' distances changed by up to 0.7 Å. So the boundary has changed its form, and the added resistance includes that. In r²SCAN and PBEsol and LAK this cell or the clean one lacks the second, refined self-consistent run, so their difference is less sure.", "r²SCAN": 267.0, "PBEsol": 248.0, "LAK": 271.0}, {"member": "W in place of Cu at the (112)[1-10] symmetric tilt boundary of CuAl2 (θ phase), 1.21 per nm²", "note": "The clean boundary has 0.588 fΩ m² in r²SCAN. Its disturbed atoms lie in separate layers, or spread over more than 9 Å, so it may include a fault beside the named boundary, and its values are those of the whole. Few or none of the search's random starts led straight to this form, so a lower one may well exist. In r²SCAN and PBEsol and LAK this cell or the clean one lacks the second, refined self-consistent run, so their difference is less sure.", "r²SCAN": 55.0, "PBEsol": 63.0, "LAK": 53.0}, {"member": "W in place of Cu at the (211) twin boundary of CuAl2 (θ phase), 2.71 per nm²", "note": "The clean boundary has 0.914 fΩ m² in r²SCAN. Its disturbed atoms lie in separate layers, or spread over more than 9 Å, so it may include a fault beside the named boundary, and its values are those of the whole. In r²SCAN and PBEsol and LAK this cell or the clean one lacks the second, refined self-consistent run, so their difference is less sure.", "r²SCAN": 32.0, "PBEsol": 31.0, "LAK": 31.0}, {"member": "W in place of Cu at the Σ5 (310)[001] symmetric tilt boundary of CuAl2 (θ phase), 2.2 per nm²", "note": "The clean boundary has 0.502 fΩ m² in r²SCAN. Its disturbed atoms lie in separate layers, or spread over more than 9 Å, so it may include a fault beside the named boundary, and its values are those of the whole. From its start at the searched site the grains slid by 0.7 Å, and neighbours' distances changed by up to 1.1 Å. So the boundary has changed its form, and the added resistance includes that. In r²SCAN and PBEsol and LAK this cell or the clean one lacks the second, refined self-consistent run, so their difference is less sure.", "r²SCAN": 140.0, "PBEsol": 154.0, "LAK": 134.0}, {"member": "W in place of Mo at the (112)[1-10] symmetric tilt boundary of MoSi2 (C11b), 2.44 per nm²", "note": "The clean boundary has 14.8 fΩ m² in r²SCAN. In r²SCAN the guest hardly binds to this boundary, if at all, so it wouldn't gather there. Its site lies 0.0 Å from the plane. In r²SCAN and PBEsol and LAK this cell or the clean one lacks the second, refined self-consistent run, so their difference is less sure. That matters more in this crystal. In the transmission's longer slab r²SCAN leaves a force of 0.11 eV/Å on a relaxed atom. In r²SCAN, PBEsol and LAK: a crystal has few channels. ", "r²SCAN": 0.0, "PBEsol": -1.0, "LAK": 3.0}, {"member": "W in place of Ni at the (011) twin boundary of NiSi (MnP type), 3.01 per nm²", "note": "The clean boundary has 1.84 fΩ m² in r²SCAN. In r²SCAN and PBEsol and LAK this cell or the clean one lacks the second, refined self-consistent run, so their difference is less sure.", "r²SCAN": 23.0, "PBEsol": 26.0, "LAK": 21.0}, {"member": "W in place of Ni at the (101) twin boundary of NiSi (MnP type), 1.98 per nm²", "note": "The clean boundary has 1.67 fΩ m² in r²SCAN. Few or none of the search's random starts led straight to this form, so a lower one may well exist. In r²SCAN and PBEsol and LAK this cell or the clean one lacks the second, refined self-consistent run, so their difference is less sure.", "r²SCAN": 75.0, "PBEsol": 76.0, "LAK": 72.0}, {"member": "W in place of Ni at the (110) twin boundary of NiSi (MnP type), 2.94 per nm²", "note": "The clean boundary has 1.17 fΩ m² in r²SCAN. In r²SCAN and PBEsol and LAK this cell or the clean one lacks the second, refined self-consistent run, so their difference is less sure.", "r²SCAN": 61.0, "PBEsol": 60.0, "LAK": 61.0}, {"member": "W in place of Ni at the Σ3 (111)[1-10] symmetric tilt boundary of NiAl (CsCl type), 3.52 per nm²", "note": "The clean boundary has 0.7 fΩ m² in r²SCAN. In r²SCAN and PBEsol and LAK this cell or the clean one lacks the second, refined self-consistent run, so their difference is less sure.", "r²SCAN": 77.0, "PBEsol": 74.0, "LAK": 82.0}, {"member": "W in place of Ni at the Σ3 (112)[1-10] symmetric tilt boundary of NiAl (CsCl type), 2.49 per nm²", "note": "The clean boundary has 0.291 fΩ m² in r²SCAN. In r²SCAN and PBEsol and LAK this cell or the clean one lacks the second, refined self-consistent run, so their difference is less sure.", "r²SCAN": 154.0, "PBEsol": 157.0, "LAK": 149.0}, {"member": "W in place of Ni at the Σ5 (210)[001] symmetric tilt boundary of NiAl (CsCl type), 2.73 per nm²", "note": "The clean boundary has 0.817 fΩ m² in r²SCAN. From its start at the searched site the grains slid by 0.1 Å, and neighbours' distances changed by up to 1.0 Å. So the boundary has changed its form, and the added resistance includes that. In r²SCAN and PBEsol and LAK this cell or the clean one lacks the second, refined self-consistent run, so their difference is less sure.", "r²SCAN": 52.0, "PBEsol": 54.0, "LAK": 51.0}, {"member": "W in place of Ni at the Σ5 (310)[001] symmetric tilt boundary of NiAl (CsCl type), 3.86 per nm²", "note": "The clean boundary has 0.575 fΩ m² in r²SCAN. In r²SCAN and PBEsol and LAK this cell or the clean one lacks the second, refined self-consistent run, so their difference is less sure.", "r²SCAN": 51.0, "PBEsol": 52.0, "LAK": 52.0}, {"member": "W in place of Ni at the Σ9 (221)[1-10] symmetric tilt boundary of NiAl (CsCl type), 4.06 per nm²", "note": "The clean boundary has 1.11 fΩ m² in r²SCAN. Few or none of the search's random starts led straight to this form, so a lower one may well exist. In r²SCAN and PBEsol and LAK this cell or the clean one lacks the second, refined self-consistent run, so their difference is less sure.", "r²SCAN": 23.0, "PBEsol": 23.0, "LAK": 20.0}, {"member": "W in place of Ru at the Σ3 (111)[1-10] symmetric tilt boundary of RuAl (CsCl type), 3.24 per nm²", "note": "The clean boundary has 1.5 fΩ m² in r²SCAN. In r²SCAN and PBEsol and LAK this cell or the clean one lacks the second, refined self-consistent run, so their difference is less sure.", "r²SCAN": 47.0, "PBEsol": 38.0, "LAK": 52.0}, {"member": "W in place of Ru at the Σ3 (112)[1-10] symmetric tilt boundary of RuAl (CsCl type), 2.29 per nm²", "note": "The clean boundary has 0.655 fΩ m² in r²SCAN. In r²SCAN and PBEsol and LAK this cell or the clean one lacks the second, refined self-consistent run, so their difference is less sure.", "r²SCAN": 53.0, "PBEsol": 56.0, "LAK": 49.0}, {"member": "W in place of Ru at the Σ5 (210)[001] symmetric tilt boundary of RuAl (CsCl type), 2.51 per nm²", "note": "The clean boundary has 1.81 fΩ m² in r²SCAN. From its start at the searched site the grains slid by 3.4 Å, and neighbours' distances changed by up to 2.1 Å. So the boundary has changed its form, and the added resistance includes that. In r²SCAN and PBEsol and LAK this cell or the clean one lacks the second, refined self-consistent run, so their difference is less sure. In the transmission's longer slab r²SCAN leaves a force of 0.15 eV/Å on a relaxed atom.", "r²SCAN": 69.0, "PBEsol": 70.0, "LAK": 71.0}, {"member": "W in place of Ru at the Σ5 (310)[001] symmetric tilt boundary of RuAl (CsCl type), 3.55 per nm²", "note": "The clean boundary has 2.39 fΩ m² in r²SCAN. In r²SCAN and PBEsol and LAK this cell or the clean one lacks the second, refined self-consistent run, so their difference is less sure. In the transmission's longer slab r²SCAN leaves a force of 0.11 eV/Å on a relaxed atom.", "r²SCAN": 45.0, "PBEsol": 45.0, "LAK": 47.0}, {"member": "W in place of Ru at the Σ7 (321)[-111] symmetric tilt boundary of RuAl (CsCl type), 3.0 per nm²", "note": "The clean boundary has 1.12 fΩ m² in r²SCAN. From its start at the searched site the grains slid by 0.8 Å, and neighbours' distances changed by up to 1.1 Å. So the boundary has changed its form, and the added resistance includes that. In r²SCAN and PBEsol and LAK this cell or the clean one lacks the second, refined self-consistent run, so their difference is less sure.", "r²SCAN": 43.0, "PBEsol": 44.0, "LAK": 42.0}, {"member": "W in place of Ru at the Σ9 (221)[1-10] symmetric tilt boundary of RuAl (CsCl type), 3.75 per nm²", "note": "The clean boundary has 0.85 fΩ m² in r²SCAN. In r²SCAN and PBEsol and LAK this cell or the clean one lacks the second, refined self-consistent run, so their difference is less sure.", "r²SCAN": 101.0, "PBEsol": 104.0, "LAK": 94.0}, {"member": "W in place of Sc at the Σ11 (113)[1-10] symmetric tilt boundary of Al3Sc (L12), 1.81 per nm²", "note": "The clean boundary has 1.74 fΩ m² in r²SCAN. In r²SCAN and PBEsol and LAK this cell or the clean one lacks the second, refined self-consistent run, so their difference is less sure.", "r²SCAN": -10.0, "PBEsol": -9.0, "LAK": -11.0}, {"member": "W in place of Sc at the Σ3 (112)[1-10] symmetric tilt boundary of Al3Sc (L12), 1.22 per nm²", "note": "The clean boundary has 1.78 fΩ m² in r²SCAN. In r²SCAN and PBEsol and LAK this cell or the clean one lacks the second, refined self-consistent run, so their difference is less sure. In the transmission's longer slab r²SCAN leaves a force of 0.10 eV/Å on a relaxed atom.", "r²SCAN": 14.0, "PBEsol": 14.0, "LAK": 15.0}, {"member": "W in place of Sc at the Σ5 (210)[001] symmetric tilt boundary of Al3Sc (L12), 2.68 per nm²", "note": "The clean boundary has 1.54 fΩ m² in r²SCAN. In r²SCAN and PBEsol and LAK this cell or the clean one lacks the second, refined self-consistent run, so their difference is less sure.", "r²SCAN": 43.0, "PBEsol": 46.0, "LAK": 44.0}, {"member": "W in place of Sc at the Σ5 (310)[001] symmetric tilt boundary of Al3Sc (L12), 1.89 per nm²", "note": "The clean boundary has 1.79 fΩ m² in r²SCAN. In r²SCAN and PBEsol and LAK this cell or the clean one lacks the second, refined self-consistent run, so their difference is less sure.", "r²SCAN": 12.0, "PBEsol": 10.0, "LAK": 14.0}, {"member": "W in place of Si at the (011) twin boundary of NiSi (MnP type), 3.01 per nm²", "note": "The clean boundary has 1.84 fΩ m² in r²SCAN. From its start at the searched site the grains slid by 1.3 Å, and neighbours' distances changed by up to 1.2 Å. So the boundary has changed its form, and the added resistance includes that. In r²SCAN and PBEsol and LAK this cell or the clean one lacks the second, refined self-consistent run, so their difference is less sure.", "r²SCAN": 63.0, "PBEsol": 57.0, "LAK": 69.0}, {"member": "W in place of Si at the (011) twin boundary of TiSi2 (C54), 3.53 per nm²", "note": "The clean boundary has 0.827 fΩ m² in r²SCAN. In r²SCAN and PBEsol and LAK this cell or the clean one lacks the second, refined self-consistent run, so their difference is less sure.", "r²SCAN": 100.0, "PBEsol": 111.0, "LAK": 100.0}, {"member": "W in place of Si at the (101) twin boundary of NiSi (MnP type), 1.98 per nm²", "note": "The clean boundary has 1.67 fΩ m² in r²SCAN. Few or none of the search's random starts led straight to this form, so a lower one may well exist. In r²SCAN and PBEsol and LAK this cell or the clean one lacks the second, refined self-consistent run, so their difference is less sure.", "r²SCAN": 48.0, "PBEsol": 46.0, "LAK": 49.0}, {"member": "W in place of Si at the (110) twin boundary of NiSi (MnP type), 2.94 per nm²", "note": "The clean boundary has 1.17 fΩ m² in r²SCAN. In r²SCAN and PBEsol and LAK this cell or the clean one lacks the second, refined self-consistent run, so their difference is less sure.", "r²SCAN": 67.0, "PBEsol": 64.0, "LAK": 69.0}, {"member": "W in place of Si at the (112)[1-10] symmetric tilt boundary of MoSi2 (C11b), 1.22 per nm²", "note": "The clean boundary has 14.8 fΩ m² in r²SCAN. In r²SCAN and PBEsol and LAK this cell or the clean one lacks the second, refined self-consistent run, so their difference is less sure. That matters more in this crystal. In the transmission's longer slab r²SCAN leaves a force of 0.11 eV/Å on a relaxed atom. In r²SCAN, PBEsol and LAK: a crystal has few channels. ", "r²SCAN": -34.0, "PBEsol": -37.0, "LAK": -31.0}, {"member": "W in place of Si at the (113) twin boundary of TiSi2 (C54), 2.79 per nm²", "note": "The clean boundary has 1.67 fΩ m² in r²SCAN. In r²SCAN and PBEsol and LAK this cell or the clean one lacks the second, refined self-consistent run, so their difference is less sure.", "r²SCAN": 4.0, "PBEsol": 5.0, "LAK": 3.0}, {"member": "W in place of Si at the (131) twin boundary of TiSi2 (C54), 2.74 per nm²", "note": "The clean boundary has 1.94 fΩ m² in r²SCAN. In r²SCAN and PBEsol and LAK this cell or the clean one lacks the second, refined self-consistent run, so their difference is less sure.", "r²SCAN": 18.0, "PBEsol": 18.0, "LAK": 18.0}, {"member": "W in place of Si at the Σ11 (113)[1-10] symmetric tilt boundary of CoSi2 (fluorite), 2.13 per nm²", "note": "The clean boundary has 1.99 fΩ m² in r²SCAN. In r²SCAN and PBEsol and LAK this cell or the clean one lacks the second, refined self-consistent run, so their difference is less sure.", "r²SCAN": 107.0, "PBEsol": 107.0, "LAK": 108.0}, {"member": "W in place of Si at the Σ5 (310)[001] symmetric tilt boundary of CoSi2 (fluorite), 1.12 per nm²", "note": "The clean boundary has 2.35 fΩ m² in r²SCAN. Few or none of the search's random starts led straight to this form, so a lower one may well exist. In r²SCAN and PBEsol and LAK this cell or the clean one lacks the second, refined self-consistent run, so their difference is less sure.", "r²SCAN": 4.0, "PBEsol": 5.0, "LAK": 3.0}, {"member": "W in place of Si at the Σ9 (221)[1-10] symmetric tilt boundary of CoSi2 (fluorite), 2.36 per nm²", "note": "The clean boundary has 1.98 fΩ m² in r²SCAN. From its start at the searched site the grains slid by 0.1 Å, and neighbours' distances changed by up to 0.8 Å. So the boundary has changed its form, and the added resistance includes that. In r²SCAN and PBEsol and LAK this cell or the clean one lacks the second, refined self-consistent run, so their difference is less sure.", "r²SCAN": 47.0, "PBEsol": 45.0, "LAK": 48.0}, {"member": "W in place of Ti at the (011) twin boundary of TiSi2 (C54), 3.53 per nm²", "note": "The clean boundary has 0.827 fΩ m² in r²SCAN. In r²SCAN the guest hardly binds to this boundary, if at all, so it wouldn't gather there. Its site lies 3.0 Å from the plane, inside a grain. In r²SCAN and PBEsol and LAK this cell or the clean one lacks the second, refined self-consistent run, so their difference is less sure.", "r²SCAN": 69.0, "PBEsol": 72.0, "LAK": 71.0}, {"member": "W in place of Ti at the (113) twin boundary of TiSi2 (C54), 2.79 per nm²", "note": "The clean boundary has 1.67 fΩ m² in r²SCAN. In r²SCAN the guest hardly binds to this boundary, if at all, so it wouldn't gather there. Its site lies 1.3 Å from the plane. In r²SCAN and PBEsol and LAK this cell or the clean one lacks the second, refined self-consistent run, so their difference is less sure.", "r²SCAN": 23.0, "PBEsol": 24.0, "LAK": 22.0}, {"member": "W in place of Ti at the (131) twin boundary of TiSi2 (C54), 2.74 per nm²", "note": "The clean boundary has 1.94 fΩ m² in r²SCAN. In r²SCAN the guest hardly binds to this boundary, if at all, so it wouldn't gather there. Its site lies 0.4 Å from the plane. In r²SCAN and PBEsol and LAK this cell or the clean one lacks the second, refined self-consistent run, so their difference is less sure.", "r²SCAN": 33.0, "PBEsol": 31.0, "LAK": 33.0}], "agreement": {"margin": 3.0, "all methods": {"on_each_member's_sign": {"agree": 93, "disagree": 0, "too_close_to_tell": 22}, "on_each_pair's_order": {"agree": 5927, "disagree": 24, "too_close_to_tell": 604}}, "PBEsol against r²SCAN": {"on_each_member's_sign": {"agree": 95, "disagree": 0, "too_close_to_tell": 20}, "on_each_pair's_order": {"agree": 6020, "disagree": 8, "too_close_to_tell": 527}, "mean_difference": -1.91, "mean_absolute_difference_as_percent_of_the_mean_size": 3.5, "mean_absolute_difference_in_changes_between_members_as_percent_of_their_mean_size": 3.9}, "LAK against r²SCAN": {"on_each_member's_sign": {"agree": 94, "disagree": 0, "too_close_to_tell": 21}, "on_each_pair's_order": {"agree": 6019, "disagree": 2, "too_close_to_tell": 534}, "mean_difference": -0.87, "mean_absolute_difference_as_percent_of_the_mean_size": 2.7, "mean_absolute_difference_in_changes_between_members_as_percent_of_their_mean_size": 2.8}, "PBEsol+SOC against r²SCAN": {"on_each_member's_sign": {"agree": 9, "disagree": 0}, "on_each_pair's_order": {"agree": 29, "disagree": 0, "too_close_to_tell": 7}, "mean_difference": -7.78, "mean_absolute_difference_as_percent_of_the_mean_size": 18.5, "mean_absolute_difference_in_changes_between_members_as_percent_of_their_mean_size": 32.9}}}]}